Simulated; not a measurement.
{"material": "Sr in Co at 400 K", "family": "solutes at the grain boundaries of liners, plugs and other chip metals", "design": {"metal": "Co", "solute": "Sr", "kelvin": 400}, "subject": "A solute's segregation to high-angle grain boundaries of a metal", "method": "The DFT code: r²SCAN with PAW at 420 eV and Gaussian smearing of 0.2 eV, extrapolated to none, with spin where the host is Co, and a starting spin on solutes that may keep one. One solute lies in a crystal of 96 to 128 atoms, or at one of three high-angle boundaries in a periodic bicrystal of 80 to 112. The learned potential PET-OMat (or PET-MAD, for Ti, and for O and F in Co, Mo and W) picks up to four sites at each, and DFT relaxes them. The boundaries' widths, the harmonic vibrations and the thermal expansion come from such a potential. White and Coghlan's isotherm combines the sites. Each energy is corrected, from DFT's stress, for the strain that the cell would release if the grain could swell or the boundary widen. The boundary's stiffness is the potential's.", "check_against_measurements": {"summary": "No usable free energy of one solute was found measured in any of these metals, so the checks are on others. On fourteen pairs in Cu, Ni, Al, Pt and Nb, the change between two solutes was 0.28 eV off, against 0.46 for predicting no change, and on ten in Fe it was 0.55 against 0.35, mostly since P and S were 1.1 and 0.7 eV too strong, with nearly every large change in the right direction. The measured values were about 0.6 of ours, so the error grows with the strength. Four pairs in hcp metals were checked, which is too few for a verdict. Ca and Y in Mg (−0.37 and −0.25 eV) were near the −0.32 and −0.27 that we derived from single boundaries' profiles (Mouhib 2024, whose own value from the peak is about −0.16, and Robson 2016). Co and Cr in Zr were too strong by 1.2 and 0.5 eV, against tracer diffusion's −0.07 and 0 (Corvalán Moya 2007), and the cause is unchecked. In an as-grown Ru film, which needn't be at equilibrium, one impurity that segregates in our calculation wasn't enriched at the boundaries (Wang and co-workers). Nothing checks the deepest site or the added volume, and the clean boundaries' energies, which the reports print, failed a check against hot metals, by threefold in W and Mo.", "properties": {"free energy of segregation to the boundaries": {"bar": "unchecked", "least_change_taken_as_resolved": "0.7 eV"}}, "failed": {"a clean boundary's energy": "an error in a change of 0.60 in the logarithm, against a bar of 0.30 and 0.50 for predicting no change"}}, "limits": "Three ordered boundaries stand for a polycrystal's. The sites fill independently, so solutes neither attract nor repel one another, beyond their own images 5 to 10 Å away. Whether the solute would dissolve or precipitate isn't tested. A site is set aside if the boundary rebuilds around it and stays so without the solute. In the small cell one grain can slide about 1 Å towards a solute. Such sites are kept, and their number is rough. A solute with no preference comes out near −0.05 eV, since the sites that are counted can make several monolayers. The boundaries in Ti, hcp Co and Au include twins or other boundaries of low energy, since some that are more general rebuild in the potential. r²SCAN in the DFT code gives hcp Co a fault of −75 mJ/m², against a measured 27 (Korner 1983), and magnetises Pd, which is held nonmagnetic here. The causes are unchecked. A solute with spin starts from one state in each cell, and no lower one is sought. In test cells of non-magnetic metals, of which only Cu's had a grain boundary, other starts lowered none by more than 0.13 eV, except Co in Au (0.7 eV). At the twist boundaries of Ti and hcp Co, the k-mesh lacks some of the cell's symmetry along its long axis, which the DFT code may warn of. The effect wasn't measured.", "values": [{"property": "volume that one dissolved atom adds", "value": 16.459, "unit": "Å³"}, {"property": "free energy of segregation to the boundaries", "value": -3.021, "unit": "eV"}, {"property": "segregation energy at the deepest site that was calculated", "value": -3.459, "unit": "eV"}], "free_energy_of_segregation_eV_by_kelvin": {"400": -3.021, "500": -3.057, "600": -3.094, "700": -3.13, "800": -3.168, "900": -3.205}, "report": "Co is fcc here, with a = 3.514 Å and a bulk modulus of 210 GPa, and is ferromagnetic, with 1.95 µB an atom.\nIn the grain, Sr (in place of one Co, 12 neighbours at 2.67 Å and the next at 3.48) changes the volume by +16.46 Å³, or +152% of one Co atom's. The learned potential PET-OMat relaxed that cell, and r²SCAN relaxed it further.\nThe energy to move one Sr from the grain to each site, without vibrations, so that a negative one attracts it. The learned potential PET-OMat picked and first relaxed these sites, and r²SCAN in the DFT code relaxed them further wherever its forces asked for that. A site's number names a place in that clean boundary, and is the same for every solute in this metal. Its count can take in other sites that are nearly alike.\n  Σ5(210) tilt, clean 1.48 J/m² at 0 K:\n    -2.58 eV, counted as 7.2 sites/nm² (in place of one Co, 1.3 Å from site 4, 11 neighbours at 2.69–3.11 Å and the next at 3.27)\n    -2.51 eV, counted as 7.2 sites/nm² (interstitial, 13 neighbours at 2.73–3.00 Å and the next at 3.49)\n    -2.38 eV, counted as 14.5 sites/nm² (in place of one Co, 0.4 Å from site 2, 18 neighbours at 2.69–3.56 Å and the next at 3.87)\n    -2.30 eV, counted as 7.2 sites/nm² (in place of one Co, 0.1 Å from site 3, 12 neighbours at 2.77–2.82 Å and the next at 3.45)\n  Σ5(310) tilt, clean 1.42 J/m² at 0 K:\n    -3.46 eV, counted as 10.2 sites/nm² (in place of one Co, 1.2 Å from site 4, 20 neighbours at 2.82–3.60 Å and the next at 3.86)\n    -2.88 eV, counted as 5.1 sites/nm² (interstitial, 14 neighbours at 2.70–2.97 Å and the next at 3.38)\n    -2.85 eV, counted as 5.1 sites/nm² (in place of one Co, 0.2 Å from site 2, 14 neighbours at 2.72–2.96 Å and the next at 3.38)\n  Σ5(100) twist, clean 1.22 J/m² at 0 K:\n    -2.47 eV, counted as 0.8 sites/nm² (in place of one Co, with the grains slid, 9 neighbours at 2.77–3.13 Å and the next at 3.24)\n    -2.43 eV, counted as 0.8 sites/nm² (in place of one Co, with the grains slid, 4 neighbours at 2.76–2.83 Å and the next at 2.94)\n    -2.26 eV, counted as 6.5 sites/nm² (in place of one Co, with the grains slid, 18 neighbours at 2.75–3.70 Å and the next at 4.33)\n    Sites set aside, since the metal stayed rebuilt in the potential once the solute was gone: 2.\nTo the three boundaries together, at 400 K and a quarter of a monolayer, the free energy of segregation is -3.02 eV. It would be -2.84 without the vibrations and thermal expansion, which are the learned potential's, on the structures that it relaxed.", "cells": [{"cell": "clean grain", "dft_version": "0.2.0", "k_mesh": [6, 6, 6], "energy_eV": -554207.6411889852, "stress_GPa": [[0.1289, 0.0, -0.0], [0.0, 0.1289, 0.0], [-0.0, 0.0, 0.1289]], "total_site_moment_bohr_magnetons": 210.28, "start_made_by": "the ideal lattice", "start_angstrom": {"symbols": ["Co", "Co", "Co", "Co", "Co", "Co", "Co", "Co", "Co", "Co", "Co", "Co", "Co", "Co", "Co", "Co", "Co", "Co", "Co", "Co", "Co", "Co", "Co", "Co", "Co", "Co", "Co", "Co", "Co", "Co", "Co", "Co", "Co", "Co", "Co", "Co", "Co", "Co", "Co", "Co", "Co", "Co", "Co", "Co", "Co", "Co", "Co", "Co", "Co", "Co", "Co", "Co", "Co", "Co", "Co", "Co", "Co", "Co", "Co", "Co", "Co", "Co", "Co", "Co", "Co", "Co", "Co", "Co", "Co", "Co", "Co", "Co", "Co", "Co", "Co", "Co", "Co", "Co", "Co", "Co", "Co", "Co", "Co", "Co", "Co", "Co", "Co", "Co", "Co", "Co", "Co", "Co", "Co", "Co", "Co", "Co", "Co", "Co", "Co", "Co", "Co", "Co", "Co", "Co", "Co", "Co", "Co", "Co"], "cell": [[10.5414, 0.0, 0.0], [0.0, 10.5414, 0.0], [0.0, 0.0, 10.5414]], "positions": [[0.0, 0.0, 0.0], [0.0, 1.7569, 1.7569], [1.7569, 0.0, 1.7569], [1.7569, 1.7569, 0.0], [0.0, 0.0, 3.5138], [0.0, 1.7569, 5.2707], [1.7569, 0.0, 5.2707], [1.7569, 1.7569, 3.5138], [0.0, 0.0, 7.0276], [0.0, 1.7569, 8.7845], [1.7569, 0.0, 8.7845], [1.7569, 1.7569, 7.0276], [0.0, 3.5138, 0.0], [0.0, 5.2707, 1.7569], [1.7569, 3.5138, 1.7569], [1.7569, 5.2707, 0.0], [0.0, 3.5138, 3.5138], [0.0, 5.2707, 5.2707], [1.7569, 3.5138, 5.2707], [1.7569, 5.2707, 3.5138], [0.0, 3.5138, 7.0276], [0.0, 5.2707, 8.7845], [1.7569, 3.5138, 8.7845], [1.7569, 5.2707, 7.0276], [0.0, 7.0276, 0.0], [0.0, 8.7845, 1.7569], [1.7569, 7.0276, 1.7569], [1.7569, 8.7845, 0.0], [0.0, 7.0276, 3.5138], [0.0, 8.7845, 5.2707], [1.7569, 7.0276, 5.2707], [1.7569, 8.7845, 3.5138], [0.0, 7.0276, 7.0276], [0.0, 8.7845, 8.7845], [1.7569, 7.0276, 8.7845], [1.7569, 8.7845, 7.0276], [3.5138, 0.0, 0.0], [3.5138, 1.7569, 1.7569], [5.2707, 0.0, 1.7569], [5.2707, 1.7569, 0.0], [3.5138, 0.0, 3.5138], [3.5138, 1.7569, 5.2707], [5.2707, 0.0, 5.2707], [5.2707, 1.7569, 3.5138], [3.5138, 0.0, 7.0276], [3.5138, 1.7569, 8.7845], [5.2707, 0.0, 8.7845], [5.2707, 1.7569, 7.0276], [3.5138, 3.5138, 0.0], [3.5138, 5.2707, 1.7569], [5.2707, 3.5138, 1.7569], [5.2707, 5.2707, 0.0], [3.5138, 3.5138, 3.5138], [3.5138, 5.2707, 5.2707], [5.2707, 3.5138, 5.2707], [5.2707, 5.2707, 3.5138], [3.5138, 3.5138, 7.0276], [3.5138, 5.2707, 8.7845], [5.2707, 3.5138, 8.7845], [5.2707, 5.2707, 7.0276], [3.5138, 7.0276, 0.0], [3.5138, 8.7845, 1.7569], [5.2707, 7.0276, 1.7569], [5.2707, 8.7845, 0.0], [3.5138, 7.0276, 3.5138], [3.5138, 8.7845, 5.2707], [5.2707, 7.0276, 5.2707], [5.2707, 8.7845, 3.5138], [3.5138, 7.0276, 7.0276], [3.5138, 8.7845, 8.7845], [5.2707, 7.0276, 8.7845], [5.2707, 8.7845, 7.0276], [7.0276, 0.0, 0.0], [7.0276, 1.7569, 1.7569], [8.7845, 0.0, 1.7569], [8.7845, 1.7569, 0.0], [7.0276, 0.0, 3.5138], [7.0276, 1.7569, 5.2707], [8.7845, 0.0, 5.2707], [8.7845, 1.7569, 3.5138], [7.0276, 0.0, 7.0276], [7.0276, 1.7569, 8.7845], [8.7845, 0.0, 8.7845], [8.7845, 1.7569, 7.0276], [7.0276, 3.5138, 0.0], [7.0276, 5.2707, 1.7569], [8.7845, 3.5138, 1.7569], [8.7845, 5.2707, 0.0], [7.0276, 3.5138, 3.5138], [7.0276, 5.2707, 5.2707], [8.7845, 3.5138, 5.2707], [8.7845, 5.2707, 3.5138], [7.0276, 3.5138, 7.0276], [7.0276, 5.2707, 8.7845], [8.7845, 3.5138, 8.7845], [8.7845, 5.2707, 7.0276], [7.0276, 7.0276, 0.0], [7.0276, 8.7845, 1.7569], [8.7845, 7.0276, 1.7569], [8.7845, 8.7845, 0.0], [7.0276, 7.0276, 3.5138], [7.0276, 8.7845, 5.2707], [8.7845, 7.0276, 5.2707], [8.7845, 8.7845, 3.5138], [7.0276, 7.0276, 7.0276], [7.0276, 8.7845, 8.7845], [8.7845, 7.0276, 8.7845], [8.7845, 8.7845, 7.0276]]}, "relaxed_by_dft_angstrom": {"symbols": ["Co", "Co", "Co", "Co", "Co", "Co", "Co", "Co", "Co", "Co", "Co", "Co", "Co", "Co", "Co", "Co", "Co", "Co", "Co", "Co", "Co", "Co", "Co", "Co", "Co", "Co", "Co", "Co", "Co", "Co", "Co", "Co", "Co", "Co", "Co", "Co", "Co", "Co", "Co", "Co", "Co", "Co", "Co", "Co", "Co", "Co", "Co", "Co", "Co", "Co", "Co", "Co", "Co", "Co", "Co", "Co", "Co", "Co", "Co", "Co", "Co", "Co", "Co", "Co", "Co", "Co", "Co", "Co", "Co", "Co", "Co", "Co", "Co", "Co", "Co", "Co", "Co", "Co", "Co", "Co", "Co", "Co", "Co", "Co", "Co", "Co", "Co", "Co", "Co", "Co", "Co", "Co", "Co", "Co", "Co", "Co", "Co", "Co", "Co", "Co", "Co", "Co", "Co", "Co", "Co", "Co", "Co", "Co"], "cell": [[10.5414, 0.0, 0.0], [0.0, 10.5414, 0.0], [0.0, 0.0, 10.5414]], "positions": [[0.0, 0.0, 0.0], [0.0, 1.7569, 1.7569], [1.7569, 0.0, 1.7569], [1.7569, 1.7569, 0.0], [0.0, 0.0, 3.5138], [0.0, 1.7569, 5.2707], [1.7569, 0.0, 5.2707], [1.7569, 1.7569, 3.5138], [0.0, 0.0, 7.0276], [0.0, 1.7569, 8.7845], [1.7569, 0.0, 8.7845], [1.7569, 1.7569, 7.0276], [0.0, 3.5138, 0.0], [0.0, 5.2707, 1.7569], [1.7569, 3.5138, 1.7569], [1.7569, 5.2707, 0.0], [0.0, 3.5138, 3.5138], [0.0, 5.2707, 5.2707], [1.7569, 3.5138, 5.2707], [1.7569, 5.2707, 3.5138], [0.0, 3.5138, 7.0276], [0.0, 5.2707, 8.7845], [1.7569, 3.5138, 8.7845], [1.7569, 5.2707, 7.0276], [0.0, 7.0276, 0.0], [0.0, 8.7845, 1.7569], [1.7569, 7.0276, 1.7569], [1.7569, 8.7845, 0.0], [0.0, 7.0276, 3.5138], [0.0, 8.7845, 5.2707], [1.7569, 7.0276, 5.2707], [1.7569, 8.7845, 3.5138], [0.0, 7.0276, 7.0276], [0.0, 8.7845, 8.7845], [1.7569, 7.0276, 8.7845], [1.7569, 8.7845, 7.0276], [3.5138, 0.0, 0.0], [3.5138, 1.7569, 1.7569], [5.2707, 0.0, 1.7569], [5.2707, 1.7569, 0.0], [3.5138, 0.0, 3.5138], [3.5138, 1.7569, 5.2707], [5.2707, 0.0, 5.2707], [5.2707, 1.7569, 3.5138], [3.5138, 0.0, 7.0276], [3.5138, 1.7569, 8.7845], [5.2707, 0.0, 8.7845], [5.2707, 1.7569, 7.0276], [3.5138, 3.5138, 0.0], [3.5138, 5.2707, 1.7569], [5.2707, 3.5138, 1.7569], [5.2707, 5.2707, 0.0], [3.5138, 3.5138, 3.5138], [3.5138, 5.2707, 5.2707], [5.2707, 3.5138, 5.2707], [5.2707, 5.2707, 3.5138], [3.5138, 3.5138, 7.0276], [3.5138, 5.2707, 8.7845], [5.2707, 3.5138, 8.7845], [5.2707, 5.2707, 7.0276], [3.5138, 7.0276, 0.0], [3.5138, 8.7845, 1.7569], [5.2707, 7.0276, 1.7569], [5.2707, 8.7845, 0.0], [3.5138, 7.0276, 3.5138], [3.5138, 8.7845, 5.2707], [5.2707, 7.0276, 5.2707], [5.2707, 8.7845, 3.5138], [3.5138, 7.0276, 7.0276], [3.5138, 8.7845, 8.7845], [5.2707, 7.0276, 8.7845], [5.2707, 8.7845, 7.0276], [7.0276, 0.0, 0.0], [7.0276, 1.7569, 1.7569], [8.7845, 0.0, 1.7569], [8.7845, 1.7569, 0.0], [7.0276, 0.0, 3.5138], [7.0276, 1.7569, 5.2707], [8.7845, 0.0, 5.2707], [8.7845, 1.7569, 3.5138], [7.0276, 0.0, 7.0276], [7.0276, 1.7569, 8.7845], [8.7845, 0.0, 8.7845], [8.7845, 1.7569, 7.0276], [7.0276, 3.5138, 0.0], [7.0276, 5.2707, 1.7569], [8.7845, 3.5138, 1.7569], [8.7845, 5.2707, 0.0], [7.0276, 3.5138, 3.5138], [7.0276, 5.2707, 5.2707], [8.7845, 3.5138, 5.2707], [8.7845, 5.2707, 3.5138], [7.0276, 3.5138, 7.0276], [7.0276, 5.2707, 8.7845], [8.7845, 3.5138, 8.7845], [8.7845, 5.2707, 7.0276], [7.0276, 7.0276, 0.0], [7.0276, 8.7845, 1.7569], [8.7845, 7.0276, 1.7569], [8.7845, 8.7845, 0.0], [7.0276, 7.0276, 3.5138], [7.0276, 8.7845, 5.2707], [8.7845, 7.0276, 5.2707], [8.7845, 8.7845, 3.5138], [7.0276, 7.0276, 7.0276], [7.0276, 8.7845, 8.7845], [8.7845, 7.0276, 8.7845], [8.7845, 8.7845, 7.0276]]}}, {"cell": "grain with one Sr", "site": "in place of one Co, 12 neighbours at 2.67 Å and the next at 3.48", "energy_from_the_grain_eV": 0.0, "dft_version": "0.2.0", "k_mesh": [6, 6, 6], "energy_eV": -552626.221301981, "stress_GPa": [[-2.8204, -0.0, -0.0], [-0.0, -2.8204, 0.0], [-0.0, 0.0, -2.8204]], "total_site_moment_bohr_magnetons": 207.04, "start_made_by": "relaxation in the learned potential PET-OMat", "start_angstrom": {"symbols": ["Sr", "Co", "Co", "Co", "Co", "Co", "Co", "Co", "Co", "Co", "Co", "Co", "Co", "Co", "Co", "Co", "Co", "Co", "Co", "Co", "Co", "Co", "Co", "Co", "Co", "Co", "Co", "Co", "Co", "Co", "Co", "Co", "Co", "Co", "Co", "Co", "Co", "Co", "Co", "Co", "Co", "Co", "Co", "Co", "Co", "Co", "Co", "Co", "Co", "Co", "Co", "Co", "Co", "Co", "Co", "Co", "Co", "Co", "Co", "Co", "Co", "Co", "Co", "Co", "Co", "Co", "Co", "Co", "Co", "Co", "Co", "Co", "Co", "Co", "Co", "Co", "Co", "Co", "Co", "Co", "Co", "Co", "Co", "Co", "Co", "Co", "Co", "Co", "Co", "Co", "Co", "Co", "Co", "Co", "Co", "Co", "Co", "Co", "Co", "Co", "Co", "Co", "Co", "Co", "Co", "Co", "Co", "Co"], "cell": [[10.5414, 0.0, 0.0], [0.0, 10.5414, 0.0], [0.0, 0.0, 10.5414]], "positions": [[0.001141, 0.002503, 0.005775], [0.001141, 1.901698, 1.904969], [1.900336, 0.002503, 1.904969], [1.900336, 1.901698, 0.005775], [0.001141, 0.002503, 3.467149], [0.001141, 1.751207, 5.276475], [1.749845, 0.002503, 5.276475], [1.776901, 1.778263, 3.542463], [0.001141, 0.002503, 7.085801], [0.001141, 1.901698, 8.647981], [1.900336, 0.002503, 8.647981], [1.776901, 1.778263, 7.010487], [0.001141, 3.463877, 0.005775], [0.001141, 5.273203, 1.754479], [1.776901, 3.539191, 1.781535], [1.749845, 5.273203, 0.005775], [0.001141, 3.550031, 3.553303], [0.001141, 5.273203, 5.276475], [1.768744, 3.529975, 5.276475], [1.768744, 5.273203, 3.533247], [0.001141, 3.550031, 6.999647], [0.001141, 5.273203, 8.798471], [1.776901, 3.539191, 8.771415], [1.768744, 5.273203, 7.019703], [0.001141, 7.082529, 0.005775], [0.001141, 8.644709, 1.904969], [1.776901, 7.007215, 1.781535], [1.900336, 8.644709, 0.005775], [0.001141, 6.996375, 3.553303], [0.001141, 8.795199, 5.276475], [1.768744, 7.016431, 5.276475], [1.776901, 8.768143, 3.542463], [0.001141, 6.996375, 6.999647], [0.001141, 8.644709, 8.647981], [1.776901, 7.007215, 8.771415], [1.776901, 8.768143, 7.010487], [3.462515, 0.002503, 0.005775], [3.537829, 1.778263, 1.781535], [5.271841, 0.002503, 1.754479], [5.271841, 1.751207, 0.005775], [3.54867, 0.002503, 3.553303], [3.528613, 1.770106, 5.276475], [5.271841, 0.002503, 5.276475], [5.271841, 1.770106, 3.533247], [3.54867, 0.002503, 6.999647], [3.537829, 1.778263, 8.771415], [5.271841, 0.002503, 8.798471], [5.271841, 1.770106, 7.019703], [3.54867, 3.550031, 0.005775], [3.528613, 5.273203, 1.773378], [5.271841, 3.529975, 1.773378], [5.271841, 5.273203, 0.005775], [3.524901, 3.526262, 3.529534], [3.520864, 5.273203, 5.276475], [5.271841, 3.522225, 5.276475], [5.271841, 5.273203, 3.525497], [3.524901, 3.526262, 7.023416], [3.528613, 5.273203, 8.779572], [5.271841, 3.529975, 8.779572], [5.271841, 5.273203, 7.027453], [3.54867, 6.996375, 0.005775], [3.537829, 8.768143, 1.781535], [5.271841, 7.016431, 1.773378], [5.271841, 8.795199, 0.005775], [3.524901, 7.020144, 3.529534], [3.528613, 8.7763, 5.276475], [5.271841, 7.024181, 5.276475], [5.271841, 8.7763, 3.533247], [3.524901, 7.020144, 7.023416], [3.537829, 8.768143, 8.771415], [5.271841, 7.016431, 8.779572], [5.271841, 8.7763, 7.019703], [7.081168, 0.002503, 0.005775], [7.005854, 1.778263, 1.781535], [8.643347, 0.002503, 1.904969], [8.643347, 1.901698, 0.005775], [6.995013, 0.002503, 3.553303], [7.015069, 1.770106, 5.276475], [8.793837, 0.002503, 5.276475], [8.766781, 1.778263, 3.542463], [6.995013, 0.002503, 6.999647], [7.005854, 1.778263, 8.771415], [8.643347, 0.002503, 8.647981], [8.766781, 1.778263, 7.010487], [6.995013, 3.550031, 0.005775], [7.015069, 5.273203, 1.773378], [8.766781, 3.539191, 1.781535], [8.793837, 5.273203, 0.005775], [7.018782, 3.526262, 3.529534], [7.022819, 5.273203, 5.276475], [8.774938, 3.529975, 5.276475], [8.774938, 5.273203, 3.533247], [7.018782, 3.526262, 7.023416], [7.015069, 5.273203, 8.779572], [8.766781, 3.539191, 8.771415], [8.774938, 5.273203, 7.019703], [6.995013, 6.996375, 0.005775], [7.005854, 8.768143, 1.781535], [8.766781, 7.007215, 1.781535], [8.643347, 8.644709, 0.005775], [7.018782, 7.020144, 3.529534], [7.015069, 8.7763, 5.276475], [8.774938, 7.016431, 5.276475], [8.766781, 8.768143, 3.542463], [7.018782, 7.020144, 7.023416], [7.005854, 8.768143, 8.771415], [8.766781, 7.007215, 8.771415], [8.766781, 8.768143, 7.010487]]}, "relaxed_by_dft_angstrom": {"symbols": ["Sr", "Co", "Co", "Co", "Co", "Co", "Co", "Co", "Co", "Co", "Co", "Co", "Co", "Co", "Co", "Co", "Co", "Co", "Co", "Co", "Co", "Co", "Co", "Co", "Co", "Co", "Co", "Co", "Co", "Co", "Co", "Co", "Co", "Co", "Co", "Co", "Co", "Co", "Co", "Co", "Co", "Co", "Co", "Co", "Co", "Co", "Co", "Co", "Co", "Co", "Co", "Co", "Co", "Co", "Co", "Co", "Co", "Co", "Co", "Co", "Co", "Co", "Co", "Co", "Co", "Co", "Co", "Co", "Co", "Co", "Co", "Co", "Co", "Co", "Co", "Co", "Co", "Co", "Co", "Co", "Co", "Co", "Co", "Co", "Co", "Co", "Co", "Co", "Co", "Co", "Co", "Co", "Co", "Co", "Co", "Co", "Co", "Co", "Co", "Co", "Co", "Co", "Co", "Co", "Co", "Co", "Co", "Co"], "cell": [[10.5414, 0.0, 0.0], [0.0, 10.5414, 0.0], [0.0, 0.0, 10.5414]], "positions": [[0.001141, 0.002503, 0.005775], [0.001141, 1.889291, 1.892563], [1.887929, 0.002503, 1.892563], [1.887929, 1.889291, 0.005775], [0.001141, 0.002503, 3.490085], [0.001141, 1.758656, 5.276475], [1.757294, 0.002503, 5.276475], [1.778739, 1.780101, 3.539913], [0.001141, 0.002503, 7.062865], [0.001141, 1.889291, 8.660387], [1.887929, 0.002503, 8.660387], [1.778739, 1.780101, 7.013037], [0.001141, 3.486813, 0.005775], [0.001141, 5.273203, 1.761928], [1.778739, 3.536641, 1.783373], [1.757294, 5.273203, 0.005775], [0.001141, 3.550995, 3.554267], [0.001141, 5.273203, 5.276475], [1.769609, 3.529261, 5.276475], [1.769609, 5.273203, 3.532533], [0.001141, 3.550995, 6.998683], [0.001141, 5.273203, 8.791022], [1.778739, 3.536641, 8.769577], [1.769609, 5.273203, 7.020417], [0.001141, 7.059593, 0.005775], [0.001141, 8.657115, 1.892563], [1.778739, 7.009765, 1.783373], [1.887929, 8.657115, 0.005775], [0.001141, 6.995411, 3.554267], [0.001141, 8.78775, 5.276475], [1.769609, 7.017145, 5.276475], [1.778739, 8.766305, 3.539913], [0.001141, 6.995411, 6.998683], [0.001141, 8.657115, 8.660387], [1.778739, 7.009765, 8.769577], [1.778739, 8.766305, 7.013037], [3.485451, 0.002503, 0.005775], [3.535279, 1.780101, 1.783373], [5.271841, 0.002503, 1.761928], [5.271841, 1.758656, 0.005775], [3.549634, 0.002503, 3.554267], [3.527899, 1.770971, 5.276475], [5.271841, 0.002503, 5.276475], [5.271841, 1.770971, 3.532533], [3.549634, 0.002503, 6.998683], [3.535279, 1.780101, 8.769577], [5.271841, 0.002503, 8.791022], [5.271841, 1.770971, 7.020417], [3.549634, 3.550995, 0.005775], [3.527899, 5.273203, 1.774243], [5.271841, 3.529261, 1.774243], [5.271841, 5.273203, 0.005775], [3.525614, 3.526975, 3.530247], [3.523355, 5.273203, 5.276475], [5.271841, 3.524717, 5.276475], [5.271841, 5.273203, 3.527989], [3.525614, 3.526975, 7.022703], [3.527899, 5.273203, 8.778707], [5.271841, 3.529261, 8.778707], [5.271841, 5.273203, 7.024961], [3.549634, 6.995411, 0.005775], [3.535279, 8.766305, 1.783373], [5.271841, 7.017145, 1.774243], [5.271841, 8.78775, 0.005775], [3.525614, 7.019431, 3.530247], [3.527899, 8.775435, 5.276475], [5.271841, 7.021689, 5.276475], [5.271841, 8.775435, 3.532533], [3.525614, 7.019431, 7.022703], [3.535279, 8.766305, 8.769577], [5.271841, 7.017145, 8.778707], [5.271841, 8.775435, 7.020417], [7.058231, 0.002503, 0.005775], [7.008403, 1.780101, 1.783373], [8.655753, 0.002503, 1.892563], [8.655753, 1.889291, 0.005775], [6.994049, 0.002503, 3.554267], [7.015783, 1.770971, 5.276475], [8.786388, 0.002503, 5.276475], [8.764943, 1.780101, 3.539913], [6.994049, 0.002503, 6.998683], [7.008403, 1.780101, 8.769577], [8.655753, 0.002503, 8.660387], [8.764943, 1.780101, 7.013037], [6.994049, 3.550995, 0.005775], [7.015783, 5.273203, 1.774243], [8.764943, 3.536641, 1.783373], [8.786388, 5.273203, 0.005775], [7.018069, 3.526975, 3.530247], [7.020327, 5.273203, 5.276475], [8.774073, 3.529261, 5.276475], [8.774073, 5.273203, 3.532533], [7.018069, 3.526975, 7.022703], [7.015783, 5.273203, 8.778707], [8.764943, 3.536641, 8.769577], [8.774073, 5.273203, 7.020417], [6.994049, 6.995411, 0.005775], [7.008403, 8.766305, 1.783373], [8.764943, 7.009765, 1.783373], [8.655753, 8.657115, 0.005775], [7.018069, 7.019431, 3.530247], [7.015783, 8.775435, 5.276475], [8.774073, 7.017145, 5.276475], [8.764943, 8.766305, 3.539913], [7.018069, 7.019431, 7.022703], [7.008403, 8.766305, 8.769577], [8.764943, 7.009765, 8.769577], [8.764943, 8.766305, 7.013037]]}}, {"cell": "clean Σ5(210) tilt boundary", "dft_version": "0.2.0", "k_mesh": [5, 4, 2], "energy_eV": -451566.4246210194, "stress_GPa": [[1.6314, -0.0106, 0.0351], [-0.0106, 3.216, 0.0229], [0.0351, 0.0229, 0.1059]], "total_site_moment_bohr_magnetons": 171.86, "start_made_by": "relaxation in the learned potential PET-OMat", "start_angstrom": {"symbols": ["Co", "Co", "Co", "Co", "Co", "Co", "Co", "Co", "Co", "Co", "Co", "Co", "Co", "Co", "Co", "Co", "Co", "Co", "Co", "Co", "Co", "Co", "Co", "Co", "Co", "Co", "Co", "Co", "Co", "Co", "Co", "Co", "Co", "Co", "Co", "Co", "Co", "Co", "Co", "Co", "Co", "Co", "Co", "Co", "Co", "Co", "Co", "Co", "Co", "Co", "Co", "Co", "Co", "Co", "Co", "Co", "Co", "Co", "Co", "Co", "Co", "Co", "Co", "Co", "Co", "Co", "Co", "Co", "Co", "Co", "Co", "Co", "Co", "Co", "Co", "Co", "Co", "Co", "Co", "Co", "Co", "Co", "Co", "Co", "Co", "Co", "Co", "Co"], "cell": [[7.0276, 0.0, 0.0], [0.0, 7.857096, -0.0], [-1.7569, -0.78571, 17.805987]], "positions": [[1.753147, 3.133728, 14.070207], [3.510207, 4.693011, 14.590036], [1.753363, 6.259583, 15.442981], [1.753302, 3.944539, 16.295298], [3.510115, 5.486709, 17.005949], [5.267083, -0.78548, 17.817278], [1.753352, 1.585137, 0.82262], [3.510165, 3.127307, 1.533271], [3.510104, 0.812263, 2.385587], [1.75326, 2.378835, 3.238532], [3.510319, 3.938118, 3.758361], [1.752694, 5.520577, 12.975297], [1.753119, 3.137698, 11.877654], [3.509909, 4.696283, 11.354159], [3.509965, 2.325697, 10.513047], [1.753144, 3.947771, 9.649158], [1.753283, 1.571649, 8.914284], [3.510322, 3.124075, 8.17941], [1.753502, 4.74615, 7.315522], [1.753558, 2.375563, 6.474409], [3.510348, 3.934149, 5.950914], [3.510773, 1.551269, 4.853271], [3.510047, 7.062276, 14.070207], [5.267107, 0.764463, 14.590036], [3.510263, 2.331036, 15.442981], [3.510202, 0.015991, 16.295298], [5.267015, 1.558161, 17.005949], [-0.003617, 3.143068, 17.817278], [3.510252, 5.513685, 0.82262], [5.267065, 7.055855, 1.533271], [5.267004, 4.740811, 2.385587], [3.51016, 6.307383, 3.238532], [5.267219, 0.00957, 3.758361], [3.509594, 1.59203, 12.975297], [3.510019, 7.066245, 11.877654], [5.266809, 0.767735, 11.354159], [5.266865, 6.254244, 10.513047], [3.510044, 0.019223, 9.649158], [3.510183, 5.500197, 8.914284], [5.267222, 7.052623, 8.17941], [3.510402, 0.817602, 7.315522], [3.510458, 6.304111, 6.474409], [5.267248, 0.005601, 5.950914], [5.267673, 5.479817, 4.853271], [5.266947, 3.133728, 14.070207], [-0.003593, 4.693011, 14.590036], [5.267163, 6.259583, 15.442981], [5.267102, 3.944539, 16.295298], [-0.003685, 5.486709, 17.005949], [1.753283, -0.78548, 17.817278], [5.267152, 1.585137, 0.82262], [-0.003635, 3.127307, 1.533271], [-0.003696, 0.812263, 2.385587], [5.26706, 2.378835, 3.238532], [-0.003481, 3.938118, 3.758361], [5.266494, 5.520577, 12.975297], [5.266919, 3.137698, 11.877654], [-0.003891, 4.696283, 11.354159], [-0.003835, 2.325697, 10.513047], [5.266944, 3.947771, 9.649158], [5.267083, 1.571649, 8.914284], [-0.003478, 3.124075, 8.17941], [5.267302, 4.74615, 7.315522], [5.267358, 2.375563, 6.474409], [-0.003452, 3.934149, 5.950914], [-0.003027, 1.551269, 4.853271], [-0.003753, 7.062276, 14.070207], [1.753307, 0.764463, 14.590036], [-0.003537, 2.331036, 15.442981], [-0.003598, 0.015991, 16.295298], [1.753215, 1.558161, 17.005949], [3.510183, 3.143068, 17.817278], [-0.003548, 5.513685, 0.82262], [1.753265, 7.055855, 1.533271], [1.753204, 4.740811, 2.385587], [-0.00364, 6.307383, 3.238532], [1.753419, 0.00957, 3.758361], [-0.004206, 1.59203, 12.975297], [-0.003781, 7.066245, 11.877654], [1.753009, 0.767735, 11.354159], [1.753065, 6.254244, 10.513047], [-0.003756, 0.019223, 9.649158], [-0.003617, 5.500197, 8.914284], [1.753422, 7.052623, 8.17941], [-0.003398, 0.817602, 7.315522], [-0.003342, 6.304111, 6.474409], [1.753448, 0.005601, 5.950914], [1.753873, 5.479817, 4.853271]]}, "relaxed_by_dft_angstrom": {"symbols": ["Co", "Co", "Co", "Co", "Co", "Co", "Co", "Co", "Co", "Co", "Co", "Co", "Co", "Co", "Co", "Co", "Co", "Co", "Co", "Co", "Co", "Co", "Co", "Co", "Co", "Co", "Co", "Co", "Co", "Co", "Co", "Co", "Co", "Co", "Co", "Co", "Co", "Co", "Co", "Co", "Co", "Co", "Co", "Co", "Co", "Co", "Co", "Co", "Co", "Co", "Co", "Co", "Co", "Co", "Co", "Co", "Co", "Co", "Co", "Co", "Co", "Co", "Co", "Co", "Co", "Co", "Co", "Co", "Co", "Co", "Co", "Co", "Co", "Co", "Co", "Co", "Co", "Co", "Co", "Co", "Co", "Co", "Co", "Co", "Co", "Co", "Co", "Co"], "cell": [[7.0276, 0.0, 0.0], [0.0, 7.857096, 0.0], [-1.7569, -0.78571, 17.805987]], "positions": [[1.753403, 3.126752, 14.063715], [3.510309, 4.68473, 14.605615], [1.753304, 6.254845, 15.459917], [1.75337, 3.94184, 16.287407], [3.510266, 5.491234, 17.007361], [5.267083, -0.78548, 17.817278], [1.753201, 1.580612, 0.821207], [3.510097, 3.130007, 1.541161], [3.510163, 0.817001, 2.368651], [1.753158, 2.387116, 3.222953], [3.510063, 3.945094, 3.764853], [1.753025, 5.52484, 12.976732], [1.752983, 3.131037, 11.879602], [3.509924, 4.687573, 11.351225], [3.509956, 2.321942, 10.498071], [1.753191, 3.946679, 9.653115], [1.753283, 1.571649, 8.914284], [3.510276, 3.125167, 8.175454], [1.753511, 4.749904, 7.330497], [1.753543, 2.384273, 6.477343], [3.510484, 3.940809, 5.948966], [3.510442, 1.547006, 4.851836], [3.510303, 7.0553, 14.063715], [5.267209, 0.756182, 14.605615], [3.510204, 2.326297, 15.459917], [3.51027, 0.013292, 16.287407], [5.267166, 1.562686, 17.007361], [-0.003617, 3.143068, 17.817278], [3.510101, 5.50916, 0.821207], [5.266997, 7.058555, 1.541161], [5.267063, 4.745549, 2.368651], [3.510058, 6.315664, 3.222953], [5.266963, 0.016546, 3.764853], [3.509925, 1.596292, 12.976732], [3.509883, 7.059585, 11.879602], [5.266824, 0.759025, 11.351225], [5.266856, 6.25049, 10.498071], [3.510091, 0.018131, 9.653115], [3.510183, 5.500197, 8.914284], [5.267176, 7.053715, 8.175454], [3.510411, 0.821356, 7.330497], [3.510443, 6.312821, 6.477343], [5.267384, 0.012261, 5.948966], [5.267342, 5.475554, 4.851836], [5.267203, 3.126752, 14.063715], [-0.003491, 4.68473, 14.605615], [5.267104, 6.254845, 15.459917], [5.26717, 3.94184, 16.287407], [-0.003534, 5.491234, 17.007361], [1.753283, -0.78548, 17.817278], [5.267001, 1.580612, 0.821207], [-0.003703, 3.130007, 1.541161], [-0.003637, 0.817001, 2.368651], [5.266958, 2.387116, 3.222953], [-0.003737, 3.945094, 3.764853], [5.266825, 5.52484, 12.976732], [5.266783, 3.131037, 11.879602], [-0.003876, 4.687573, 11.351225], [-0.003844, 2.321942, 10.498071], [5.266991, 3.946679, 9.653115], [5.267083, 1.571649, 8.914284], [-0.003524, 3.125167, 8.175454], [5.267311, 4.749904, 7.330497], [5.267343, 2.384273, 6.477343], [-0.003316, 3.940809, 5.948966], [-0.003358, 1.547006, 4.851836], [-0.003497, 7.0553, 14.063715], [1.753409, 0.756182, 14.605615], [-0.003596, 2.326297, 15.459917], [-0.00353, 0.013292, 16.287407], [1.753366, 1.562686, 17.007361], [3.510183, 3.143068, 17.817278], [-0.003699, 5.50916, 0.821207], [1.753197, 7.058555, 1.541161], [1.753263, 4.745549, 2.368651], [-0.003742, 6.315664, 3.222953], [1.753163, 0.016546, 3.764853], [-0.003875, 1.596292, 12.976732], [-0.003917, 7.059585, 11.879602], [1.753024, 0.759025, 11.351225], [1.753056, 6.25049, 10.498071], [-0.003709, 0.018131, 9.653115], [-0.003617, 5.500197, 8.914284], [1.753376, 7.053715, 8.175454], [-0.003389, 0.821356, 7.330497], [-0.003357, 6.312821, 6.477343], [1.753584, 0.012261, 5.948966], [1.753542, 5.475554, 4.851836]]}}, {"cell": "Σ5(210) tilt boundary with one Sr", "site": "in place of one Co, 1.3 Å from site 4, 11 neighbours at 2.69–3.11 Å and the next at 3.27", "energy_from_the_grain_eV": -2.575, "dft_version": "0.2.0", "k_mesh": [5, 4, 2], "energy_eV": -449987.4282738738, "stress_GPa": [[-2.7157, -0.4054, 1.3125], [-0.4054, -1.1248, 0.5703], [1.3125, 0.5703, -4.8527]], "total_site_moment_bohr_magnetons": 168.44, "start_made_by": "relaxation in the learned potential PET-OMat", "start_angstrom": {"symbols": ["Co", "Co", "Co", "Co", "Co", "Co", "Co", "Co", "Co", "Co", "Co", "Co", "Co", "Co", "Co", "Co", "Co", "Co", "Co", "Co", "Co", "Co", "Co", "Co", "Co", "Co", "Co", "Co", "Co", "Co", "Co", "Co", "Co", "Co", "Co", "Co", "Co", "Co", "Co", "Co", "Co", "Co", "Co", "Co", "Co", "Co", "Co", "Co", "Co", "Co", "Co", "Co", "Co", "Co", "Co", "Co", "Co", "Co", "Co", "Co", "Co", "Co", "Co", "Co", "Co", "Co", "Co", "Co", "Co", "Co", "Co", "Co", "Co", "Co", "Co", "Co", "Co", "Co", "Co", "Co", "Sr", "Co", "Co", "Co", "Co", "Co", "Co", "Co"], "cell": [[7.0276, 0.0, 0.0], [0.0, 7.857096, 0.0], [-1.7569, -0.78571, 17.805987]], "positions": [[1.64971, 2.947571, 14.100819], [3.408751, 4.62427, 14.802588], [1.643373, 6.154158, 15.612515], [1.683596, 3.827937, 16.338236], [3.439984, 5.414238, 17.100428], [5.184556, -0.86822, 17.841583], [1.68556, 1.508039, 0.838953], [3.443195, 3.065082, 1.54636], [3.445984, 0.769381, 2.38006], [1.706532, 2.355131, 3.188982], [3.452057, 3.90211, 3.764829], [1.325611, 5.228738, 13.271338], [1.466056, 3.182462, 11.853759], [3.48217, 3.848628, 12.644348], [3.504866, 2.528905, 10.496482], [1.752185, 4.000829, 9.517858], [1.819756, 1.701263, 8.795096], [3.536216, 3.280495, 8.108458], [1.775511, 4.920267, 7.261859], [1.790427, 2.537007, 6.371241], [3.53111, 4.113386, 5.924604], [3.480117, 1.582873, 4.791479], [3.282339, 6.877214, 14.011275], [5.156151, 0.702912, 14.800748], [3.424081, 2.233262, 15.507465], [3.415233, -0.113172, 16.28311], [5.173816, 1.47253, 17.087463], [-0.078391, 3.05478, 17.851314], [3.435675, 5.441567, 0.845122], [5.202032, 6.994766, 1.564432], [5.189556, 4.694437, 2.371906], [3.46453, 6.279868, 3.217776], [5.210183, -0.015718, 3.747608], [3.446237, 1.475598, 12.923157], [5.075498, 7.497144, 12.762936], [5.289531, 0.949263, 10.993986], [5.407596, 6.446162, 10.313686], [3.611412, 0.266851, 9.471401], [3.620436, 5.680758, 8.590013], [5.34478, 7.215821, 8.05311], [3.551521, 0.985174, 7.212374], [3.555856, 6.494267, 6.272896], [5.32617, 0.193656, 5.88474], [5.270228, 5.502218, 4.79605], [5.21436, 2.988825, 14.093274], [-0.135129, 4.532567, 14.883004], [5.158742, 6.176896, 15.470716], [5.150472, 3.825953, 16.350823], [-0.108799, 5.410543, 17.096751], [1.677194, -0.865232, 17.876577], [5.190599, 1.497694, 0.836314], [-0.07431, 3.062979, 1.545661], [-0.065133, 0.768649, 2.369092], [5.217076, 2.348502, 3.213205], [-0.061046, 3.917861, 3.717396], [5.504339, 5.263084, 13.026465], [5.508607, 3.139094, 11.839687], [-0.009566, 4.801241, 11.110226], [0.006647, 2.40406, 10.218322], [5.242865, 4.113432, 9.602032], [5.28712, 1.767072, 8.699533], [0.016854, 3.303505, 8.048562], [5.358272, 4.897721, 7.238304], [5.287751, 2.560496, 6.28941], [0.060384, 4.0771, 5.858309], [0.01085, 1.604822, 4.794551], [-0.030492, 6.993109, 14.095738], [1.704256, 0.642615, 14.647554], [-0.089768, 2.188926, 15.540363], [-0.089767, -0.097913, 16.337975], [1.682408, 1.455623, 17.040093], [3.424282, 3.053576, 17.857636], [-0.075848, 5.432126, 0.864027], [1.682736, 7.004133, 1.57018], [1.703944, 4.698664, 2.371827], [-0.050792, 6.287145, 3.216767], [1.695268, -0.011762, 3.761369], [-0.091411, 1.463518, 13.012563], [0.125623, 7.084711, 11.80231], [1.683851, 0.970068, 11.205128], [2.768964, 6.165552, 11.182012], [0.080278, 0.117194, 9.549068], [0.066969, 5.64674, 8.81945], [1.807063, 7.176192, 8.102149], [0.037745, 1.005279, 7.25218], [0.019466, 6.45734, 6.336115], [1.769036, 0.157144, 5.923556], [1.744654, 5.524664, 4.797961]]}, "relaxed_by_dft_angstrom": {"symbols": ["Co", "Co", "Co", "Co", "Co", "Co", "Co", "Co", "Co", "Co", "Co", "Co", "Co", "Co", "Co", "Co", "Co", "Co", "Co", "Co", "Co", "Co", "Co", "Co", "Co", "Co", "Co", "Co", "Co", "Co", "Co", "Co", "Co", "Co", "Co", "Co", "Co", "Co", "Co", "Co", "Co", "Co", "Co", "Co", "Co", "Co", "Co", "Co", "Co", "Co", "Co", "Co", "Co", "Co", "Co", "Co", "Co", "Co", "Co", "Co", "Co", "Co", "Co", "Co", "Co", "Co", "Co", "Co", "Co", "Co", "Co", "Co", "Co", "Co", "Co", "Co", "Co", "Co", "Co", "Co", "Sr", "Co", "Co", "Co", "Co", "Co", "Co", "Co"], "cell": [[7.0276, 0.0, 0.0], [0.0, 7.857096, 0.0], [-1.7569, -0.78571, 17.805987]], "positions": [[1.637537, 2.956226, 14.100221], [3.419497, 4.618439, 14.774199], [1.643283, 6.148385, 15.577605], [1.687362, 3.825529, 16.342847], [3.438396, 5.414265, 17.084559], [5.188505, -0.861196, 17.841486], [1.687178, 1.520209, 0.835724], [3.448577, 3.077701, 1.54692], [3.449149, 0.784772, 2.382353], [1.706808, 2.368175, 3.191084], [3.453099, 3.920577, 3.756694], [1.309483, 5.209425, 13.273406], [1.481632, 3.185556, 11.83915], [3.502339, 3.786148, 12.668051], [3.50973, 2.538546, 10.494337], [1.745615, 3.979075, 9.509085], [1.799837, 1.696656, 8.772002], [3.536748, 3.275415, 8.114072], [1.774074, 4.913515, 7.264416], [1.782895, 2.537696, 6.377755], [3.521471, 4.094904, 5.919386], [3.470454, 1.588794, 4.781018], [3.295571, 6.885032, 14.047347], [5.181759, 0.692353, 14.794172], [3.422763, 2.233329, 15.492669], [3.41968, -0.098511, 16.29629], [5.177942, 1.473274, 17.077762], [-0.074455, 3.068994, 17.855861], [3.439511, 5.452842, 0.843957], [5.204344, 7.007166, 1.555235], [5.198074, 4.711932, 2.383579], [3.467155, 6.29552, 3.222234], [5.213349, 0.001239, 3.735986], [3.409033, 1.420896, 12.918852], [5.065724, 7.496292, 12.76579], [5.276174, 0.953433, 10.987365], [5.419166, 6.453591, 10.323335], [3.598549, 0.261773, 9.478985], [3.614993, 5.684421, 8.604201], [5.336339, 7.220379, 8.052158], [3.550227, 0.983767, 7.205033], [3.554174, 6.483134, 6.286341], [5.314638, 0.180209, 5.875405], [5.266193, 5.504742, 4.791083], [5.228069, 2.968728, 14.104329], [-0.138015, 4.520046, 14.860739], [5.168469, 6.175624, 15.461774], [5.152245, 3.830993, 16.356914], [-0.104903, 5.409224, 17.0827], [1.680522, -0.856722, 17.870106], [5.196682, 1.510527, 0.838057], [-0.071762, 3.076761, 1.54285], [-0.060907, 0.783898, 2.375924], [5.217854, 2.365527, 3.222901], [-0.052501, 3.926477, 3.718481], [5.474661, 5.251909, 13.036143], [5.524861, 3.135301, 11.843226], [-0.021106, 4.801889, 11.159731], [0.008249, 2.400891, 10.233846], [5.244546, 4.099407, 9.598785], [5.283198, 1.770563, 8.700649], [0.00937, 3.290593, 8.042036], [5.344222, 4.897626, 7.240513], [5.286491, 2.552073, 6.311275], [0.049609, 4.080426, 5.862813], [0.008322, 1.600961, 4.785247], [-0.030297, 6.982549, 14.094962], [1.688079, 0.649531, 14.6641], [-0.077519, 2.192796, 15.54011], [-0.080041, -0.095321, 16.339821], [1.687281, 1.461866, 17.046721], [3.429973, 3.067009, 17.859321], [-0.073217, 5.446106, 0.858968], [1.687956, 7.014512, 1.560622], [1.702099, 4.718853, 2.38119], [-0.05445, 6.301754, 3.218487], [1.702147, -0.003945, 3.756475], [-0.069415, 1.465188, 12.988428], [0.111219, 7.096828, 11.792564], [1.707055, 0.956896, 11.175419], [2.795676, 6.117725, 11.226928], [0.064939, 0.115484, 9.532845], [0.073102, 5.632431, 8.823743], [1.812466, 7.178228, 8.107316], [0.028034, 0.990909, 7.248685], [0.013729, 6.454092, 6.358981], [1.760348, 0.149504, 5.923276], [1.736496, 5.535077, 4.790665]]}}, {"cell": "Σ5(210) tilt boundary with one Sr", "site": "interstitial, 13 neighbours at 2.73–3.00 Å and the next at 3.49", "energy_from_the_grain_eV": -2.507, "dft_version": "0.2.0", "k_mesh": [5, 4, 2], "energy_eV": -455118.45300788607, "stress_GPa": [[-4.279, -0.0069, 0.0164], [-0.0069, -2.2834, -0.0358], [0.0164, -0.0358, -7.7576]], "total_site_moment_bohr_magnetons": 169.74, "start_made_by": "relaxation in the learned potential PET-OMat", "start_angstrom": {"symbols": ["Co", "Co", "Co", "Co", "Co", "Co", "Co", "Co", "Co", "Co", "Co", "Co", "Co", "Co", "Co", "Co", "Co", "Co", "Co", "Co", "Co", "Co", "Co", "Co", "Co", "Co", "Co", "Co", "Co", "Co", "Co", "Co", "Co", "Co", "Co", "Co", "Co", "Co", "Co", "Co", "Co", "Co", "Co", "Co", "Co", "Co", "Co", "Co", "Co", "Co", "Co", "Co", "Co", "Co", "Co", "Co", "Co", "Co", "Co", "Co", "Co", "Co", "Co", "Co", "Co", "Co", "Co", "Co", "Co", "Co", "Co", "Co", "Co", "Co", "Co", "Co", "Co", "Co", "Co", "Co", "Co", "Co", "Co", "Co", "Co", "Co", "Co", "Co", "Sr"], "cell": [[7.0276, 0.0, 0.0], [0.0, 7.857096, 0.0], [-1.7569, -0.78571, 17.805987]], "positions": [[1.737409, 3.117515, 14.04554], [3.498335, 4.679729, 14.52815], [1.744581, 6.257399, 15.414336], [1.741614, 3.96384, 16.18837], [3.498255, 5.524315, 16.905891], [5.253471, -0.714038, 17.673199], [1.741322, 1.648037, 0.681529], [3.49638, 3.220948, 1.578685], [3.496563, 0.894632, 2.152201], [1.61418, 2.451828, 2.910575], [3.498409, 4.43612, 3.721184], [1.731836, 5.532085, 13.008413], [1.741665, 3.126474, 11.906385], [3.498217, 4.679702, 11.511145], [3.502403, 2.351902, 10.552031], [1.757119, 3.99037, 9.750774], [1.745435, 1.618813, 9.075859], [3.498729, 3.203598, 8.146791], [1.695448, 4.800522, 7.465424], [1.621974, 2.433132, 6.812535], [3.499499, 4.429775, 6.005682], [3.496754, -1.100953, 4.886201], [3.491562, 7.053306, 14.065753], [5.250567, 0.751076, 14.542958], [3.489292, 2.334893, 15.415412], [3.48513, 0.047713, 16.21842], [5.252296, 1.608408, 16.906836], [-0.001884, 3.198097, 17.72586], [3.495831, 5.508941, 0.626227], [5.299296, 7.147867, 1.386356], [5.295426, 4.809798, 2.237331], [3.497019, 6.499989, 2.692103], [5.379713, 0.012569, 3.716766], [3.495111, 1.613516, 12.992497], [3.498107, 7.058438, 11.926366], [5.246758, 0.765449, 11.466761], [5.25931, 6.263316, 10.609218], [3.49887, 0.041859, 9.755784], [3.499033, 5.470591, 9.146918], [5.316032, 7.129234, 8.341754], [3.497919, 0.888557, 7.540792], [3.499441, 6.474244, 7.067448], [5.387581, 0.000926, 6.011569], [5.557423, 5.565483, 4.858458], [5.256461, 3.113944, 14.069222], [-0.018284, 4.678354, 14.542547], [5.248993, 6.256855, 15.404539], [5.252097, 3.966517, 16.222465], [-0.018546, 5.525861, 16.90422], [1.740064, -0.745476, 17.720999], [5.251953, 1.64681, 0.679506], [-0.017113, 3.22813, 1.388842], [-0.016518, 0.864343, 2.191261], [5.378108, 2.450263, 2.908127], [-0.018548, 3.944123, 3.736222], [5.263257, 5.535912, 13.007321], [5.254176, 3.130331, 11.924918], [-0.016911, 4.686433, 11.45959], [-0.020954, 2.345737, 10.597905], [5.239427, 3.987229, 9.756935], [5.251373, 1.617643, 9.071922], [-0.015849, 3.21112, 8.335204], [5.301795, 4.798877, 7.468082], [5.374856, 2.4341, 6.810653], [-0.013705, 3.927257, 5.983156], [-0.017758, 1.602041, 4.859775], [-0.011569, 7.051565, 14.082825], [1.743342, 0.763902, 14.566511], [-0.009344, 2.33302, 15.418599], [-0.005169, 0.050899, 16.223337], [1.740826, 1.617621, 16.962171], [3.481279, 3.197469, 17.726506], [-0.016715, 5.574738, 0.669568], [1.693484, 7.148247, 1.387088], [1.698205, 4.810163, 2.238377], [-0.017334, 6.344661, 2.983716], [1.613703, 0.012812, 3.717203], [-0.013769, 1.599067, 13.006275], [-0.015816, 7.05678, 11.946705], [1.748148, 0.763082, 11.46381], [1.73674, 6.262869, 10.609956], [-0.015649, 0.0853, 9.817641], [-0.016091, 5.541841, 9.090982], [1.681314, 7.129093, 8.342494], [-0.015409, 0.859174, 7.52034], [-0.015621, 6.324487, 6.730841], [1.608541, 0.000569, 6.012061], [1.436179, 5.564222, 4.854878], [3.497192, 1.919166, 4.85893]]}, "relaxed_by_dft_angstrom": {"symbols": ["Co", "Co", "Co", "Co", "Co", "Co", "Co", "Co", "Co", "Co", "Co", "Co", "Co", "Co", "Co", "Co", "Co", "Co", "Co", "Co", "Co", "Co", "Co", "Co", "Co", "Co", "Co", "Co", "Co", "Co", "Co", "Co", "Co", "Co", "Co", "Co", "Co", "Co", "Co", "Co", "Co", "Co", "Co", "Co", "Co", "Co", "Co", "Co", "Co", "Co", "Co", "Co", "Co", "Co", "Co", "Co", "Co", "Co", "Co", "Co", "Co", "Co", "Co", "Co", "Co", "Co", "Co", "Co", "Co", "Co", "Co", "Co", "Co", "Co", "Co", "Co", "Co", "Co", "Co", "Co", "Co", "Co", "Co", "Co", "Co", "Co", "Co", "Co", "Sr"], "cell": [[7.0276, 0.0, 0.0], [0.0, 7.857096, 0.0], [-1.7569, -0.78571, 17.805987]], "positions": [[1.735149, 3.106064, 14.052744], [3.496696, 4.66079, 14.518161], [1.746611, 6.245671, 15.40661], [1.742319, 3.960812, 16.198369], [3.497078, 5.516642, 16.911014], [5.252889, -0.727562, 17.667271], [1.73854, 1.644598, 0.675258], [3.497322, 3.22503, 1.556096], [3.497298, 0.915361, 2.188803], [1.596645, 2.442783, 2.906419], [3.497546, 4.501511, 3.692442], [1.730481, 5.522851, 13.0056], [1.749557, 3.119003, 11.909538], [3.498676, 4.666677, 11.499839], [3.500393, 2.341489, 10.548734], [1.758261, 3.981079, 9.750565], [1.736385, 1.6063, 9.08481], [3.49857, 3.208028, 8.157557], [1.686354, 4.793996, 7.462622], [1.589787, 2.422449, 6.828633], [3.498466, 4.516373, 6.028543], [3.497126, -0.959745, 4.909103], [3.490933, 7.037948, 14.058898], [5.252222, 0.733505, 14.523742], [3.489304, 2.321797, 15.40217], [3.487138, 0.036979, 16.214172], [5.252109, 1.594718, 16.902476], [0.00243, 3.195825, 17.720768], [3.496974, 5.520624, 0.649143], [5.300189, 7.145529, 1.397743], [5.29987, 4.808675, 2.241835], [3.496436, 6.525076, 2.741991], [5.396651, 0.044191, 3.711831], [3.493671, 1.602855, 12.992528], [3.499316, 7.037935, 11.914476], [5.24272, 0.746626, 11.466151], [5.263968, 6.252598, 10.60898], [3.497492, 0.029332, 9.741139], [3.498002, 5.471279, 9.146824], [5.326862, 7.116625, 8.335286], [3.496865, 0.910887, 7.5119], [3.498605, 6.501818, 7.068254], [5.403976, 0.03701, 6.016407], [5.520431, 5.555092, 4.85054], [5.25919, 3.103145, 14.074086], [-0.016198, 4.660733, 14.534717], [5.247757, 6.241411, 15.392238], [5.25244, 3.962263, 16.230364], [-0.01619, 5.519258, 16.909233], [1.741757, -0.748033, 17.719474], [5.256351, 1.641538, 0.672618], [-0.016408, 3.23431, 1.358185], [-0.016615, 0.852413, 2.178194], [5.397544, 2.442582, 2.90468], [-0.016796, 3.955078, 3.71869], [5.263631, 5.522904, 13.005566], [5.244925, 3.118959, 11.925518], [-0.017729, 4.671189, 11.460356], [-0.019628, 2.335442, 10.614648], [5.237151, 3.978248, 9.757138], [5.258655, 1.60537, 9.081632], [-0.01695, 3.210901, 8.370152], [5.309312, 4.792872, 7.466448], [5.406216, 2.421598, 6.826604], [-0.01643, 3.939081, 5.988986], [-0.0158, 1.598401, 4.850788], [-0.010401, 7.035027, 14.087399], [1.742045, 0.742516, 14.543511], [-0.008581, 2.319972, 15.411293], [-0.005909, 0.03936, 16.223899], [1.742539, 1.608739, 16.956508], [3.478565, 3.19452, 17.720894], [-0.016061, 5.586124, 0.685376], [1.694357, 7.1465, 1.396734], [1.694488, 4.808872, 2.241971], [-0.016465, 6.333002, 3.020238], [1.5979, 0.044645, 3.711226], [-0.013358, 1.592434, 13.007449], [-0.018832, 7.046006, 11.95029], [1.751675, 0.743068, 11.465702], [1.730524, 6.252128, 10.612227], [-0.01624, 0.071611, 9.826478], [-0.016272, 5.54258, 9.075651], [1.668824, 7.115334, 8.335699], [-0.015485, 0.842955, 7.536248], [-0.016465, 6.311245, 6.691006], [1.591346, 0.036963, 6.016625], [1.474014, 5.556439, 4.850378], [3.497566, 2.04034, 4.863612]]}}, {"cell": "Σ5(210) tilt boundary with one Sr", "site": "in place of one Co, 0.4 Å from site 2, 18 neighbours at 2.69–3.56 Å and the next at 3.87", "energy_from_the_grain_eV": -2.383, "dft_version": "0.2.0", "k_mesh": [5, 4, 2], "energy_eV": -449987.3354865051, "stress_GPa": [[-2.0305, -0.011, 0.0225], [-0.011, -0.5484, -0.3042], [0.0225, -0.3042, -3.9621]], "total_site_moment_bohr_magnetons": 168.56, "start_made_by": "relaxation in the learned potential PET-OMat", "start_angstrom": {"symbols": ["Co", "Co", "Co", "Co", "Co", "Co", "Co", "Co", "Co", "Co", "Co", "Co", "Co", "Co", "Co", "Co", "Co", "Co", "Co", "Co", "Co", "Co", "Co", "Co", "Co", "Co", "Co", "Co", "Co", "Co", "Co", "Co", "Co", "Co", "Co", "Co", "Co", "Co", "Co", "Co", "Co", "Co", "Co", "Co", "Co", "Co", "Co", "Co", "Co", "Co", "Co", "Co", "Co", "Co", "Co", "Co", "Co", "Sr", "Co", "Co", "Co", "Co", "Co", "Co", "Co", "Co", "Co", "Co", "Co", "Co", "Co", "Co", "Co", "Co", "Co", "Co", "Co", "Co", "Co", "Co", "Co", "Co", "Co", "Co", "Co", "Co", "Co", "Co"], "cell": [[7.0276, 0.0, 0.0], [0.0, 7.857096, 0.0], [-1.7569, -0.78571, 17.805987]], "positions": [[1.762614, 3.15955, 14.093851], [3.509755, 4.655055, 14.832932], [1.746966, 6.273911, 15.568448], [1.745753, 3.929534, 16.359226], [3.508679, 5.503254, 17.093097], [5.270355, -0.772512, 17.875842], [1.752113, 1.58967, 0.846769], [3.508777, 3.138377, 1.550573], [3.507195, 0.846542, 2.389553], [1.752137, 2.416043, 3.241376], [3.508662, 3.980245, 3.729482], [2.083101, 5.639857, 13.159278], [2.135781, 2.984682, 11.926616], [3.51018, 4.758049, 11.181558], [3.509941, 2.255902, 10.224954], [1.802385, 3.899945, 9.57953], [1.723135, 1.539546, 8.826461], [3.510737, 3.113832, 8.066973], [1.759834, 4.732914, 7.271984], [1.748361, 2.379822, 6.42132], [3.510855, 3.936028, 5.884088], [3.50899, 1.559662, 4.834246], [3.51058, 7.151563, 14.186745], [5.347511, 0.762633, 14.649178], [3.50974, 2.294603, 15.498755], [3.50988, 0.020395, 16.375937], [5.276423, 1.560257, 17.040705], [-0.005154, 3.143104, 17.85833], [3.511144, 5.520917, 0.868308], [5.26528, 7.078546, 1.580191], [5.27442, 4.770356, 2.375924], [3.510056, 6.346911, 3.263909], [5.268033, 0.05325, 3.756629], [3.511702, 1.436442, 13.06848], [3.511221, 7.088914, 11.883552], [5.203418, 0.766784, 11.249055], [5.221586, 6.3243, 10.389663], [3.510245, -0.036749, 9.578709], [3.510797, 5.480219, 8.812114], [5.269015, 7.020273, 8.095916], [3.511349, 0.804337, 7.280066], [3.510411, 6.306425, 6.39167], [5.267425, 0.014557, 5.914009], [5.27744, 5.477696, 4.828068], [5.257434, 3.15832, 14.093324], [-0.003699, 4.705531, 14.798867], [5.272759, 6.273144, 15.570055], [5.274049, 3.929185, 16.356269], [-0.002619, 5.50152, 17.090709], [1.749025, -0.77214, 17.876461], [5.267171, 1.599878, 0.868262], [-0.003387, 3.144193, 1.560593], [-0.001406, 0.846779, 2.38693], [5.267152, 2.419257, 3.25025], [-0.00293, 3.970114, 3.763197], [4.938009, 5.637935, 13.160452], [4.885275, 2.985221, 11.925514], [-0.003449, 4.598551, 11.788943], [-0.003273, 2.164845, 10.468692], [5.218622, 3.899733, 9.57928], [5.297486, 1.539829, 8.826961], [-0.003321, 3.119033, 8.184208], [5.261576, 4.732774, 7.271664], [5.272067, 2.379292, 6.419294], [-0.002694, 3.921161, 5.934767], [-0.001787, 1.556489, 4.830897], [-0.004358, 6.960572, 14.057489], [1.671029, 0.762245, 14.645226], [-0.00392, 2.346137, 15.498199], [-0.004105, 0.004859, 16.312891], [1.743123, 1.558858, 17.03679], [3.510613, 3.138308, 17.848254], [-0.005746, 5.523457, 0.860305], [1.753988, 7.073776, 1.582547], [1.745048, 4.771675, 2.379342], [-0.004568, 6.344601, 3.248146], [1.751622, 0.050388, 3.76021], [-0.00508, 1.674901, 12.987801], [-0.002746, 7.388534, 11.905556], [1.81736, 0.766348, 11.250581], [1.798947, 6.324037, 10.390352], [-0.003188, -0.052488, 9.569754], [-0.003236, 5.483995, 8.796029], [1.751861, 7.01984, 8.096677], [-0.003947, 0.808888, 7.272994], [-0.003741, 6.30564, 6.422818], [1.75455, 0.015399, 5.916775], [1.743462, 5.479184, 4.829774]]}, "relaxed_by_dft_angstrom": {"symbols": ["Co", "Co", "Co", "Co", "Co", "Co", "Co", "Co", "Co", "Co", "Co", "Co", "Co", "Co", "Co", "Co", "Co", "Co", "Co", "Co", "Co", "Co", "Co", "Co", "Co", "Co", "Co", "Co", "Co", "Co", "Co", "Co", "Co", "Co", "Co", "Co", "Co", "Co", "Co", "Co", "Co", "Co", "Co", "Co", "Co", "Co", "Co", "Co", "Co", "Co", "Co", "Co", "Co", "Co", "Co", "Co", "Co", "Sr", "Co", "Co", "Co", "Co", "Co", "Co", "Co", "Co", "Co", "Co", "Co", "Co", "Co", "Co", "Co", "Co", "Co", "Co", "Co", "Co", "Co", "Co", "Co", "Co", "Co", "Co", "Co", "Co", "Co", "Co"], "cell": [[7.0276, 0.0, 0.0], [0.0, 7.857096, 0.0], [-1.7569, -0.78571, 17.805987]], "positions": [[1.749156, 3.183155, 14.095947], [3.509779, 4.671675, 14.807368], [1.751437, 6.278793, 15.548575], [1.751335, 3.933494, 16.360751], [3.509416, 5.503012, 17.08492], [5.27077, -0.770961, 17.872927], [1.752337, 1.594347, 0.850834], [3.509117, 3.141104, 1.549845], [3.506177, 0.847397, 2.393117], [1.752703, 2.417566, 3.250218], [3.509514, 3.974896, 3.730338], [2.086801, 5.637226, 13.151889], [2.137711, 2.977596, 11.925517], [3.510234, 4.760008, 11.215893], [3.510224, 2.254811, 10.243371], [1.801908, 3.882392, 9.579148], [1.728304, 1.515189, 8.833531], [3.510655, 3.10054, 8.059104], [1.759658, 4.730497, 7.267375], [1.745406, 2.375051, 6.432042], [3.509941, 3.934619, 5.886184], [3.507932, 1.552469, 4.829332], [3.510777, 7.17121, 14.191305], [5.348351, 0.781343, 14.642839], [3.510199, 2.308741, 15.490633], [3.510439, 0.031424, 16.377547], [5.273538, 1.564513, 17.044508], [-0.004691, 3.152763, 17.862234], [3.510378, 5.527393, 0.86578], [5.265777, 7.079057, 1.574024], [5.272188, 4.772061, 2.382864], [3.510305, 6.349523, 3.266308], [5.269921, 0.051005, 3.754097], [3.511051, 1.442829, 13.080344], [3.510676, 7.10548, 11.880431], [5.189119, 0.76502, 11.249051], [5.212721, 6.308838, 10.390334], [3.510379, -0.048747, 9.556905], [3.510295, 5.459137, 8.811039], [5.261297, 7.011553, 8.087207], [3.511257, 0.798464, 7.27849], [3.510403, 6.303952, 6.395989], [5.270197, 0.010416, 5.911813], [5.278087, 5.473923, 4.825703], [5.271026, 3.182895, 14.095359], [-0.0036, 4.708516, 14.790538], [5.268667, 6.278427, 15.548836], [5.268642, 3.933521, 16.359176], [-0.003164, 5.503958, 17.082731], [1.749303, -0.770852, 17.872875], [5.267619, 1.600451, 0.872719], [-0.003128, 3.145416, 1.560164], [-0.000238, 0.848207, 2.3922], [5.267053, 2.419441, 3.254221], [-0.003637, 3.97021, 3.759337], [4.932954, 5.635257, 13.151831], [4.883186, 2.978167, 11.924647], [-0.003235, 4.607629, 11.782628], [-0.003445, 2.142908, 10.474386], [5.218656, 3.882595, 9.579125], [5.292272, 1.515555, 8.8337], [-0.003616, 3.10821, 8.177574], [5.260958, 4.730142, 7.267051], [5.275346, 2.37432, 6.428656], [-0.003203, 3.921863, 5.933922], [-0.001446, 1.559655, 4.83291], [-0.00426, 6.967102, 14.063868], [1.671805, 0.780824, 14.639814], [-0.003857, 2.354926, 15.513447], [-0.003898, 0.011628, 16.322291], [1.746599, 1.562662, 17.040278], [3.510818, 3.140943, 17.850926], [-0.004352, 5.529322, 0.860445], [1.754091, 7.07722, 1.576614], [1.747718, 4.774636, 2.38916], [-0.004294, 6.347211, 3.253087], [1.749769, 0.046921, 3.75818], [-0.00445, 1.691737, 13.002932], [-0.003748, 7.419429, 11.90939], [1.831392, 0.764657, 11.249098], [1.807696, 6.308975, 10.39095], [-0.003903, -0.078412, 9.566143], [-0.003643, 5.47243, 8.802723], [1.759109, 7.011613, 8.088243], [-0.004244, 0.801865, 7.280816], [-0.003525, 6.300903, 6.414742], [1.750659, 0.011908, 5.915019], [1.742228, 5.475675, 4.827744]]}}, {"cell": "Σ5(210) tilt boundary with one Sr", "site": "in place of one Co, 0.1 Å from site 3, 12 neighbours at 2.77–2.82 Å and the next at 3.45", "energy_from_the_grain_eV": -2.3, "dft_version": "0.2.0", "k_mesh": [5, 4, 2], "energy_eV": -449987.2017644746, "stress_GPa": [[-1.9327, -0.0026, 0.0222], [-0.0026, -0.1597, -0.0336], [0.0222, -0.0336, -4.4386]], "total_site_moment_bohr_magnetons": 168.25, "start_made_by": "relaxation in the learned potential PET-OMat", "start_angstrom": {"symbols": ["Co", "Co", "Co", "Co", "Co", "Co", "Co", "Co", "Co", "Co", "Co", "Co", "Co", "Co", "Co", "Co", "Co", "Co", "Co", "Co", "Co", "Co", "Co", "Co", "Co", "Co", "Co", "Co", "Co", "Co", "Co", "Co", "Co", "Co", "Co", "Co", "Co", "Co", "Co", "Co", "Co", "Co", "Co", "Co", "Co", "Co", "Co", "Co", "Co", "Co", "Co", "Co", "Co", "Co", "Co", "Co", "Co", "Co", "Co", "Co", "Co", "Co", "Co", "Co", "Co", "Co", "Co", "Co", "Co", "Co", "Co", "Co", "Co", "Co", "Co", "Co", "Co", "Sr", "Co", "Co", "Co", "Co", "Co", "Co", "Co", "Co", "Co", "Co"], "cell": [[7.0276, 0.0, 0.0], [0.0, 7.857096, 0.0], [-1.7569, -0.78571, 17.805987]], "positions": [[1.943893, 3.197419, 14.10439], [3.510045, 4.752617, 14.796609], [1.757459, 6.230956, 15.517785], [1.746409, 3.9311, 16.374654], [3.510386, 5.47772, 17.106942], [5.294465, -0.796926, 17.8636], [1.752939, 1.575973, 0.862742], [3.509645, 3.140896, 1.607615], [3.507211, 0.836283, 2.392174], [1.752615, 2.41087, 3.257859], [3.509546, 3.979663, 3.778838], [1.829303, 5.486554, 12.98171], [1.943442, 3.203754, 11.852137], [3.509392, 4.760276, 11.166446], [3.510421, 2.329963, 10.336002], [1.74773, 3.940458, 9.581973], [1.74672, 1.587675, 8.793538], [3.510836, 3.136764, 8.092308], [1.742714, 4.768804, 7.29396], [1.753437, 2.415425, 6.38914], [3.509829, 3.989927, 5.931362], [3.50669, 1.562021, 4.833823], [3.510556, 7.059739, 14.077316], [5.134382, 0.739546, 14.877749], [3.510095, 2.333244, 15.640251], [3.510263, -0.038825, 16.40305], [5.275813, 1.56345, 17.125924], [-0.003197, 3.152838, 17.914576], [3.505556, 5.518839, 0.879005], [5.266805, 7.077301, 1.577443], [5.264289, 4.779335, 2.413552], [3.510967, 6.347816, 3.265105], [5.266045, 0.048207, 3.769977], [3.50841, 1.544051, 12.977985], [3.510005, 7.074358, 11.871571], [5.142345, 0.7486, 11.076087], [5.262923, 6.230868, 10.454636], [3.509647, -0.025685, 9.541859], [3.510288, 5.501254, 8.81917], [5.303837, 7.049739, 8.141656], [3.510432, 0.838218, 7.268452], [3.510477, 6.346064, 6.44601], [5.273494, 0.029202, 5.936717], [5.267716, 5.507559, 4.852705], [5.077439, 3.198405, 14.104518], [-0.003449, 4.541172, 14.571611], [5.262914, 6.230656, 15.517499], [5.27384, 3.930621, 16.374908], [-0.004074, 5.482896, 17.031756], [1.725276, -0.79686, 17.862991], [5.266792, 1.582008, 0.889728], [-0.003497, 3.139356, 1.603632], [-0.000776, 0.836291, 2.393708], [5.267358, 2.416219, 3.274679], [-0.002966, 3.983024, 3.766913], [5.189868, 5.487566, 12.98144], [5.07676, 3.204574, 11.852159], [-0.004076, 4.545326, 11.405809], [-0.003753, 2.386442, 10.303608], [5.272469, 3.940722, 9.582272], [5.273439, 1.587988, 8.792857], [-0.004104, 3.143239, 8.086461], [5.277929, 4.768151, 7.293303], [5.266238, 2.415111, 6.383131], [-0.002483, 3.976517, 5.914466], [0.000443, 1.559676, 4.839215], [-0.003065, 6.821796, 14.106805], [1.88596, 0.739408, 14.878776], [-0.003313, 2.386442, 15.671445], [-0.003282, 0.02421, 16.2512], [1.745244, 1.564098, 17.127494], [3.509816, 3.148539, 17.913462], [0.000533, 5.517868, 0.880668], [1.753134, 7.060163, 1.573859], [1.755929, 4.775574, 2.420869], [-0.005027, 6.349594, 3.265566], [1.754104, 0.042458, 3.769929], [-0.003868, 1.532872, 12.98419], [-0.002653, 6.831137, 11.843866], [1.877085, 0.749895, 11.076429], [1.757484, 6.231781, 10.453405], [-0.003737, 0.039416, 9.693337], [-0.003889, 5.495849, 8.911076], [1.716441, 7.049905, 8.141412], [-0.003818, 0.835483, 7.293332], [-0.00423, 6.327659, 6.455647], [1.747765, 0.028992, 5.937321], [1.75339, 5.509303, 4.855034]]}, "relaxed_by_dft_angstrom": {"symbols": ["Co", "Co", "Co", "Co", "Co", "Co", "Co", "Co", "Co", "Co", "Co", "Co", "Co", "Co", "Co", "Co", "Co", "Co", "Co", "Co", "Co", "Co", "Co", "Co", "Co", "Co", "Co", "Co", "Co", "Co", "Co", "Co", "Co", "Co", "Co", "Co", "Co", "Co", "Co", "Co", "Co", "Co", "Co", "Co", "Co", "Co", "Co", "Co", "Co", "Co", "Co", "Co", "Co", "Co", "Co", "Co", "Co", "Co", "Co", "Co", "Co", "Co", "Co", "Co", "Co", "Co", "Co", "Co", "Co", "Co", "Co", "Co", "Co", "Co", "Co", "Co", "Co", "Sr", "Co", "Co", "Co", "Co", "Co", "Co", "Co", "Co", "Co", "Co"], "cell": [[7.0276, 0.0, 0.0], [0.0, 7.857096, 0.0], [-1.7569, -0.78571, 17.805987]], "positions": [[1.94101, 3.185372, 14.106604], [3.510543, 4.761145, 14.773008], [1.755598, 6.223405, 15.516319], [1.746268, 3.922034, 16.369205], [3.510147, 5.46247, 17.090699], [5.289107, -0.799161, 17.871183], [1.752674, 1.581882, 0.867531], [3.508131, 3.145155, 1.602743], [3.506064, 0.83986, 2.402498], [1.752877, 2.419104, 3.271305], [3.509548, 3.980659, 3.773194], [1.833058, 5.490421, 12.983709], [1.944894, 3.19259, 11.852501], [3.510405, 4.774128, 11.189395], [3.510099, 2.34356, 10.326267], [1.746244, 3.932802, 9.585817], [1.754257, 1.590401, 8.781048], [3.510497, 3.141109, 8.082109], [1.747854, 4.770915, 7.295878], [1.753348, 2.426651, 6.383843], [3.509855, 3.992589, 5.923662], [3.506313, 1.561382, 4.832332], [3.510326, 7.07142, 14.086156], [5.1473, 0.733188, 14.883241], [3.509852, 2.341105, 15.637331], [3.51019, -0.043712, 16.423109], [5.266884, 1.560639, 17.131326], [-0.003485, 3.152793, 17.919012], [3.505665, 5.519443, 0.878056], [5.266994, 7.074804, 1.575128], [5.267012, 4.785738, 2.422062], [3.510538, 6.351377, 3.276483], [5.265808, 0.049087, 3.767365], [3.509456, 1.571709, 12.984429], [3.509881, 7.092374, 11.869731], [5.147287, 0.750761, 11.0547], [5.262921, 6.225637, 10.458554], [3.510217, -0.028531, 9.516496], [3.51027, 5.485945, 8.839106], [5.295557, 7.048547, 8.138439], [3.511245, 0.843416, 7.257089], [3.510212, 6.34577, 6.442568], [5.274864, 0.034775, 5.936466], [5.268588, 5.50809, 4.854311], [5.079206, 3.184864, 14.106938], [-0.003826, 4.547054, 14.587616], [5.26481, 6.223516, 15.517726], [5.274069, 3.921824, 16.369602], [-0.003503, 5.483842, 17.039432], [1.731177, -0.799305, 17.870428], [5.267452, 1.58939, 0.894497], [-0.001704, 3.145307, 1.602065], [9.8e-05, 0.840278, 2.406647], [5.267044, 2.421328, 3.285727], [-0.003419, 3.978652, 3.771493], [5.186957, 5.490996, 12.984166], [5.075043, 3.192475, 11.853226], [-0.004006, 4.551011, 11.386188], [-0.003599, 2.370876, 10.318029], [5.273884, 3.932512, 9.586279], [5.266271, 1.590504, 8.780968], [-0.003894, 3.145654, 8.084212], [5.272806, 4.770142, 7.295582], [5.267465, 2.42502, 6.379671], [-0.003154, 3.986592, 5.920422], [0.000261, 1.560728, 4.838824], [-0.003846, 6.825538, 14.114645], [1.873118, 0.73333, 14.883067], [-0.003457, 2.364753, 15.647054], [-0.003871, 0.007411, 16.288358], [1.753063, 1.56052, 17.131635], [3.509852, 3.151132, 17.919519], [0.000641, 5.519313, 0.878492], [1.753186, 7.060995, 1.577664], [1.752969, 4.780383, 2.426922], [-0.004455, 6.352081, 3.275927], [1.754177, 0.043755, 3.770407], [-0.00355, 1.494397, 12.976906], [-0.003575, 6.83159, 11.834286], [1.872898, 0.750353, 11.054746], [1.757292, 6.22497, 10.45916], [-0.003724, 0.028426, 9.659907], [-0.003568, 5.497738, 8.903359], [1.724679, 7.048486, 8.139737], [-0.004282, 0.842362, 7.283829], [-0.003229, 6.335818, 6.446532], [1.745799, 0.036174, 5.939167], [1.751936, 5.509814, 4.855125]]}}, {"cell": "clean Σ5(310) tilt boundary", "dft_version": "0.2.0", "k_mesh": [5, 4, 2], "energy_eV": -492618.604804432, "stress_GPa": [[0.0488, 0.0481, -0.0132], [0.0481, 1.1617, 0.0395], [-0.0132, 0.0395, 0.5342]], "total_site_moment_bohr_magnetons": 187.54, "start_made_by": "relaxation in the learned potential PET-OMat", "start_angstrom": {"symbols": ["Co", "Co", "Co", "Co", "Co", "Co", "Co", "Co", "Co", "Co", "Co", "Co", "Co", "Co", "Co", "Co", "Co", "Co", "Co", "Co", "Co", "Co", "Co", "Co", "Co", "Co", "Co", "Co", "Co", "Co", "Co", "Co", "Co", "Co", "Co", "Co", "Co", "Co", "Co", "Co", "Co", "Co", "Co", "Co", "Co", "Co", "Co", "Co", "Co", "Co", "Co", "Co", "Co", "Co", "Co", "Co", "Co", "Co", "Co", "Co", "Co", "Co", "Co", "Co", "Co", "Co", "Co", "Co", "Co", "Co", "Co", "Co", "Co", "Co", "Co", "Co", "Co", "Co", "Co", "Co", "Co", "Co", "Co", "Co", "Co", "Co", "Co", "Co", "Co", "Co", "Co", "Co", "Co", "Co", "Co", "Co"], "cell": [[3.5138, 5.555806, 0.0], [-7.0276, 5.555806, 0.0], [0.0, 1.111161, 18.178242]], "positions": [[-2.636704, 10.810594, 14.196378], [-0.879789, 6.961, 14.578898], [-2.636742, 8.63243, 15.111154], [-4.393464, 4.709042, 15.663759], [-6.150515, 6.427801, 16.287619], [-0.879741, 8.071929, 16.793511], [-2.636578, 9.732866, 17.362056], [-4.393451, 5.840292, 17.896879], [-2.637217, 6.413641, 0.308053], [-0.88029, 8.076872, 0.842876], [-2.637127, 9.737809, 1.411421], [-0.880153, 5.826131, 1.917313], [-2.637203, 7.544891, 2.541173], [-0.880126, 9.177308, 3.093778], [-6.150879, 5.292933, 3.626034], [-0.880163, 6.999144, 4.008554], [-2.636998, 7.456499, 13.091003], [-0.879883, 9.191153, 13.092301], [-2.636728, 10.813626, 11.986656], [-0.880039, 6.962441, 11.600728], [-2.63668, 8.631593, 11.071899], [-4.393859, 4.705992, 10.527777], [-2.637061, 6.431985, 9.886999], [-0.880114, 8.075699, 9.394376], [-2.636754, 9.734039, 8.810556], [-4.393606, 5.821948, 8.317933], [-2.636809, 7.547941, 7.677155], [-0.880188, 9.178145, 7.133033], [-6.150629, 5.291491, 6.604204], [-0.88014, 6.996112, 6.218275], [-2.636985, 8.618585, 5.112631], [-4.39367, 4.797433, 5.113929], [0.877096, 5.254789, 14.196378], [-4.393589, 6.961, 14.578898], [0.877058, 3.076624, 15.111154], [-4.393464, 10.264847, 15.663759], [0.877085, 6.427801, 16.287619], [-4.393541, 8.071929, 16.793511], [0.877222, 4.177061, 17.362056], [2.634149, 5.840292, 17.896879], [-6.151017, 6.413641, 0.308053], [-4.39409, 8.076872, 0.842876], [0.876673, 4.182003, 1.411421], [-4.393953, 5.826131, 1.917313], [0.876597, 1.989085, 2.541173], [-4.393926, 9.177308, 3.093778], [0.876721, 5.292933, 3.626034], [-4.393963, 6.999144, 4.008554], [-6.150798, 7.456499, 13.091003], [-4.393683, 9.191153, 13.092301], [0.877072, 5.257821, 11.986656], [-4.393839, 6.962441, 11.600728], [0.87712, 3.075787, 11.071899], [-4.393859, 10.261798, 10.527777], [-6.150861, 6.431985, 9.886999], [-4.393914, 8.075699, 9.394376], [0.877046, 4.178233, 8.810556], [2.633994, 5.821948, 8.317933], [0.876991, 1.992135, 7.677155], [-4.393988, 9.178145, 7.133033], [0.876971, 5.291491, 6.604204], [-4.39394, 6.996112, 6.218275], [0.876815, 3.062779, 5.112631], [2.63393, 4.797433, 5.113929], [-2.636704, 5.254789, 14.196378], [2.634011, 6.961, 14.578898], [-2.636742, 3.076624, 15.111154], [-0.879664, 4.709042, 15.663759], [-2.636715, 6.427801, 16.287619], [-0.879741, 2.516124, 16.793511], [-2.636578, 4.177061, 17.362056], [-0.879651, 5.840292, 17.896879], [0.876583, 6.413641, 0.308053], [-0.88029, 2.521066, 0.842876], [-2.637127, 4.182003, 1.411421], [2.633647, 5.826131, 1.917313], [0.876597, 7.544891, 2.541173], [-0.880126, 3.621503, 3.093778], [-2.637079, 5.292933, 3.626034], [-0.880163, 1.443338, 4.008554], [0.876802, 7.456499, 13.091003], [-0.879883, 3.635347, 13.092301], [-2.636728, 5.257821, 11.986656], [2.633761, 6.962441, 11.600728], [-2.63668, 3.075787, 11.071899], [-0.880059, 4.705992, 10.527777], [0.876739, 6.431985, 9.886999], [-0.880114, 2.519893, 9.394376], [-2.636754, 4.178233, 8.810556], [-0.879806, 5.821948, 8.317933], [0.876991, 7.547941, 7.677155], [-0.880188, 3.62234, 7.133033], [-2.636829, 5.291491, 6.604204], [-0.88014, 1.440306, 6.218275], [-2.636985, 3.062779, 5.112631], [-0.87987, 4.797433, 5.113929]]}, "relaxed_by_dft_angstrom": {"symbols": ["Co", "Co", "Co", "Co", "Co", "Co", "Co", "Co", "Co", "Co", "Co", "Co", "Co", "Co", "Co", "Co", "Co", "Co", "Co", "Co", "Co", "Co", "Co", "Co", "Co", "Co", "Co", "Co", "Co", "Co", "Co", "Co", "Co", "Co", "Co", "Co", "Co", "Co", "Co", "Co", "Co", "Co", "Co", "Co", "Co", "Co", "Co", "Co", "Co", "Co", "Co", "Co", "Co", "Co", "Co", "Co", "Co", "Co", "Co", "Co", "Co", "Co", "Co", "Co", "Co", "Co", "Co", "Co", "Co", "Co", "Co", "Co", "Co", "Co", "Co", "Co", "Co", "Co", "Co", "Co", "Co", "Co", "Co", "Co", "Co", "Co", "Co", "Co", "Co", "Co", "Co", "Co", "Co", "Co", "Co", "Co"], "cell": [[3.5138, 5.555806, 0.0], [-7.0276, 5.555806, 0.0], [0.0, 1.111161, 18.178242]], "positions": [[-2.636446, 10.809522, 14.195969], [-0.879503, 6.940236, 14.581838], [-2.636291, 8.62345, 15.123669], [-4.393398, 4.700156, 15.673595], [-6.150312, 6.422511, 16.290955], [-0.879608, 8.066246, 16.784538], [-2.636683, 9.733011, 17.356532], [-4.393758, 5.841734, 17.901857], [-2.63691, 6.412199, 0.303075], [-0.880185, 8.076727, 0.8484], [-2.63726, 9.743492, 1.420394], [-0.880355, 5.831422, 1.913977], [-2.63727, 7.553777, 2.531337], [-0.880577, 9.186288, 3.081263], [-6.151165, 5.313697, 3.623094], [-0.880422, 7.000217, 4.008963], [-2.636435, 7.434305, 13.09108], [-0.879287, 9.23445, 13.08801], [-2.636367, 10.818494, 11.985196], [-0.879501, 6.948737, 11.59576], [-2.636293, 8.628003, 11.05985], [-4.393476, 4.69969, 10.51775], [-2.636699, 6.430099, 9.886192], [-0.87992, 8.073597, 9.393431], [-2.636948, 9.736141, 8.811501], [-4.393969, 5.823833, 8.31874], [-2.637192, 7.554242, 7.687182], [-0.880575, 9.181736, 7.145081], [-6.151167, 5.305195, 6.609172], [-0.8805, 6.991244, 6.219736], [-2.637581, 8.575288, 5.116922], [-4.394232, 4.819628, 5.113852], [0.877354, 5.253716, 14.195969], [-4.393303, 6.940236, 14.581838], [0.877509, 3.067644, 15.123669], [-4.393398, 10.255962, 15.673595], [0.877288, 6.422511, 16.290955], [-4.393408, 8.066246, 16.784538], [0.877117, 4.177205, 17.356532], [2.633842, 5.841734, 17.901857], [-6.15071, 6.412199, 0.303075], [-4.393985, 8.076727, 0.8484], [0.87654, 4.187686, 1.420394], [-4.394155, 5.831422, 1.913977], [0.87653, 1.997971, 2.531337], [-4.394377, 9.186288, 3.081263], [0.876435, 5.313697, 3.623094], [-4.394222, 7.000217, 4.008963], [-6.150235, 7.434305, 13.09108], [-4.393087, 9.23445, 13.08801], [0.877433, 5.262688, 11.985196], [-4.393301, 6.948737, 11.59576], [0.877507, 3.072197, 11.05985], [-4.393476, 10.255496, 10.51775], [-6.150499, 6.430099, 9.886192], [-4.39372, 8.073597, 9.393431], [0.876852, 4.180335, 8.811501], [2.633631, 5.823833, 8.31874], [0.876608, 1.998436, 7.687182], [-4.394375, 9.181736, 7.145081], [0.876433, 5.305195, 6.609172], [-4.3943, 6.991244, 6.219736], [0.876219, 3.019482, 5.116922], [2.633368, 4.819628, 5.113852], [-2.636446, 5.253716, 14.195969], [2.634297, 6.940236, 14.581838], [-2.636291, 3.067644, 15.123669], [-0.879598, 4.700156, 15.673595], [-2.636512, 6.422511, 16.290955], [-0.879608, 2.51044, 16.784538], [-2.636683, 4.177205, 17.356532], [-0.879958, 5.841734, 17.901857], [0.87689, 6.412199, 0.303075], [-0.880185, 2.520921, 0.8484], [-2.63726, 4.187686, 1.420394], [2.633445, 5.831422, 1.913977], [0.87653, 7.553777, 2.531337], [-0.880577, 3.630482, 3.081263], [-2.637365, 5.313697, 3.623094], [-0.880422, 1.444411, 4.008963], [0.877365, 7.434305, 13.09108], [-0.879287, 3.678644, 13.08801], [-2.636367, 5.262688, 11.985196], [2.634299, 6.948737, 11.59576], [-2.636293, 3.072197, 11.05985], [-0.879676, 4.69969, 10.51775], [0.877101, 6.430099, 9.886192], [-0.87992, 2.517791, 9.393431], [-2.636948, 4.180335, 8.811501], [-0.880169, 5.823833, 8.31874], [0.876608, 7.554242, 7.687182], [-0.880575, 3.62593, 7.145081], [-2.637367, 5.305195, 6.609172], [-0.8805, 1.435438, 6.219736], [-2.637581, 3.019482, 5.116922], [-0.880432, 4.819628, 5.113852]]}}, {"cell": "Σ5(310) tilt boundary with one Sr", "site": "in place of one Co, 1.2 Å from site 4, 20 neighbours at 2.82–3.60 Å and the next at 3.86", "energy_from_the_grain_eV": -3.459, "dft_version": "0.2.0", "k_mesh": [5, 4, 2], "energy_eV": -491040.4578075266, "stress_GPa": [[-3.8923, -0.1846, 0.1813], [-0.1846, -2.437, 1.7316], [0.1813, 1.7316, -4.5234]], "total_site_moment_bohr_magnetons": 184.3, "start_made_by": "relaxation in the learned potential PET-OMat", "start_angstrom": {"symbols": ["Co", "Co", "Co", "Co", "Co", "Co", "Co", "Co", "Co", "Co", "Co", "Co", "Co", "Co", "Co", "Co", "Co", "Co", "Co", "Co", "Co", "Co", "Co", "Co", "Co", "Co", "Sr", "Co", "Co", "Co", "Co", "Co", "Co", "Co", "Co", "Co", "Co", "Co", "Co", "Co", "Co", "Co", "Co", "Co", "Co", "Co", "Co", "Co", "Co", "Co", "Co", "Co", "Co", "Co", "Co", "Co", "Co", "Co", "Co", "Co", "Co", "Co", "Co", "Co", "Co", "Co", "Co", "Co", "Co", "Co", "Co", "Co", "Co", "Co", "Co", "Co", "Co", "Co", "Co", "Co", "Co", "Co", "Co", "Co", "Co", "Co", "Co", "Co", "Co", "Co", "Co", "Co", "Co", "Co", "Co", "Co"], "cell": [[3.5138, 5.555806, 0.0], [-7.0276, 5.555806, 0.0], [0.0, 1.111161, 18.178242]], "positions": [[-2.612211, 10.826384, 14.292234], [-0.864555, 6.966295, 14.626335], [-2.615828, 8.648971, 15.149332], [-4.355037, 4.742726, 15.705662], [-6.128097, 6.500139, 16.322754], [-0.856763, 8.137509, 16.78313], [-2.612877, 9.824122, 17.339086], [-4.363503, 5.942438, 17.893093], [-2.612357, 6.521096, 0.25384], [-0.862196, 8.200008, 0.79857], [-2.619102, 9.890279, 1.345452], [-0.855742, 5.988238, 1.853074], [-2.650495, 7.727376, 2.388157], [-0.866452, 9.361781, 2.965758], [-6.055845, 5.47463, 3.504737], [-0.982063, 7.150015, 3.91022], [-2.639934, 7.386206, 13.167149], [-0.871592, 9.199396, 13.173604], [-2.652495, 10.686606, 12.11936], [-0.88055, 6.849794, 11.716425], [-2.684043, 8.49981, 11.164582], [-4.431846, 4.533878, 10.664404], [-2.645439, 6.331194, 9.937666], [-0.921279, 7.934799, 9.536144], [-2.849359, 9.457479, 8.951815], [-4.558491, 5.493518, 8.552313], [-2.945426, 6.901936, 6.788052], [-1.036645, 8.957982, 7.398075], [-6.223088, 4.873367, 6.830967], [-0.141236, 7.332329, 5.946541], [-2.602954, 8.863109, 4.706639], [-4.338476, 4.807174, 5.225458], [0.900167, 5.277019, 14.269211], [-4.376987, 6.963332, 14.64949], [0.896925, 3.101708, 15.148023], [-4.375446, 10.302933, 15.709684], [0.897575, 6.496132, 16.303718], [-4.371723, 8.14232, 16.789599], [0.898198, 4.278013, 17.350625], [2.657512, 5.955799, 17.88517], [-6.121989, 6.541019, 0.285797], [-4.376083, 8.224102, 0.794079], [0.925428, 4.359971, 1.389919], [-4.357028, 6.006606, 1.867295], [0.985706, 2.173556, 2.490508], [-4.382575, 9.398886, 3.044294], [0.881816, 5.625481, 3.674355], [-4.274093, 7.157271, 4.05359], [-6.133255, 7.382013, 13.175772], [-4.389139, 9.190509, 13.183375], [0.859973, 5.158706, 12.098406], [-4.406257, 6.79746, 11.708232], [0.88155, 2.965117, 11.166381], [-4.408069, 10.13909, 10.678917], [-6.223722, 6.235793, 10.048308], [-4.478026, 7.852822, 9.497185], [0.980788, 4.092207, 8.988161], [2.614862, 5.734425, 8.357264], [0.915644, 1.671962, 7.86158], [-4.75049, 9.096397, 7.02444], [0.913491, 5.40497, 6.62093], [-5.932001, 6.774985, 5.559517], [0.866278, 3.404377, 4.884922], [2.735305, 5.046222, 5.113291], [-2.618962, 5.264804, 14.223669], [2.647856, 6.970159, 14.636361], [-2.613562, 3.100266, 15.147039], [-0.867093, 4.748565, 15.691582], [-2.610178, 6.477667, 16.298353], [-0.850071, 2.595743, 16.791189], [-2.601795, 4.263415, 17.357776], [-0.850238, 5.938178, 17.890508], [0.911111, 6.520758, 0.249367], [-0.822468, 2.651058, 0.836607], [-2.601324, 4.324203, 1.368889], [2.670488, 5.987451, 1.887856], [0.904515, 7.670143, 2.369095], [-0.771709, 3.868725, 3.00411], [-2.653176, 5.479687, 3.529823], [-0.764526, 1.629661, 3.928944], [0.880916, 7.407286, 13.153543], [-0.87257, 3.643972, 13.160883], [-2.623016, 5.171599, 12.019108], [2.63856, 6.844578, 11.74084], [-2.608332, 2.979926, 11.120843], [-0.849781, 4.617518, 10.576593], [0.905961, 6.310904, 10.05141], [-0.803443, 2.409351, 9.508339], [-2.597846, 4.134612, 8.965567], [-0.771289, 5.694915, 8.369563], [0.907989, 7.480943, 8.042376], [-0.366958, 3.546399, 7.230244], [-2.500545, 3.97617, 6.640608], [-1.172258, 1.692182, 6.168355], [-2.546841, 3.161878, 4.458408], [-0.966836, 5.038291, 5.204962]]}, "relaxed_by_dft_angstrom": {"symbols": ["Co", "Co", "Co", "Co", "Co", "Co", "Co", "Co", "Co", "Co", "Co", "Co", "Co", "Co", "Co", "Co", "Co", "Co", "Co", "Co", "Co", "Co", "Co", "Co", "Co", "Co", "Sr", "Co", "Co", "Co", "Co", "Co", "Co", "Co", "Co", "Co", "Co", "Co", "Co", "Co", "Co", "Co", "Co", "Co", "Co", "Co", "Co", "Co", "Co", "Co", "Co", "Co", "Co", "Co", "Co", "Co", "Co", "Co", "Co", "Co", "Co", "Co", "Co", "Co", "Co", "Co", "Co", "Co", "Co", "Co", "Co", "Co", "Co", "Co", "Co", "Co", "Co", "Co", "Co", "Co", "Co", "Co", "Co", "Co", "Co", "Co", "Co", "Co", "Co", "Co", "Co", "Co", "Co", "Co", "Co", "Co"], "cell": [[3.5138, 5.555806, 0.0], [-7.0276, 5.555806, 0.0], [0.0, 1.111161, 18.178242]], "positions": [[-2.611855, 10.812949, 14.30082], [-0.85912, 6.974708, 14.6322], [-2.612921, 8.648136, 15.147418], [-4.354377, 4.753263, 15.706442], [-6.127417, 6.505379, 16.312003], [-0.858924, 8.140654, 16.785642], [-2.615692, 9.822872, 17.332732], [-4.368652, 5.943841, 17.892502], [-2.61916, 6.520376, 0.261583], [-0.872679, 8.193122, 0.798094], [-2.623544, 9.87997, 1.347547], [-0.873053, 5.983042, 1.864668], [-2.662545, 7.708949, 2.428043], [-0.870942, 9.336619, 2.962438], [-6.050529, 5.448094, 3.513424], [-0.987284, 7.136768, 3.938999], [-2.613794, 7.401698, 13.16193], [-0.846076, 9.218556, 13.199317], [-2.656914, 10.676758, 12.1259], [-0.861955, 6.898463, 11.664824], [-2.686142, 8.499943, 11.167241], [-4.408243, 4.555319, 10.710701], [-2.631423, 6.362688, 9.92153], [-0.888615, 7.981386, 9.515545], [-2.886135, 9.424178, 8.970438], [-4.604286, 5.419849, 8.576271], [-2.976721, 6.877456, 6.799295], [-1.031092, 8.948117, 7.342966], [-6.275404, 4.80066, 6.833821], [-0.143377, 7.319598, 5.974335], [-2.609705, 8.874168, 4.702895], [-4.38408, 4.771782, 5.229012], [0.901647, 5.283709, 14.269496], [-4.363925, 6.97553, 14.643734], [0.896403, 3.104055, 15.144736], [-4.378761, 10.311694, 15.700444], [0.895631, 6.497404, 16.305815], [-4.371724, 8.14455, 16.78796], [0.895474, 4.272534, 17.348905], [2.657026, 5.953822, 17.883895], [-6.120266, 6.534365, 0.284259], [-4.372406, 8.215872, 0.791101], [0.91591, 4.350419, 1.388629], [-4.359724, 5.994151, 1.878813], [0.9689, 2.157218, 2.479875], [-4.387628, 9.387157, 3.043566], [0.872003, 5.582973, 3.644244], [-4.327849, 7.175762, 4.075262], [-6.128809, 7.352952, 13.181019], [-4.408773, 9.181983, 13.204142], [0.858787, 5.186489, 12.094933], [-4.393283, 6.79067, 11.714848], [0.897519, 2.972973, 11.202095], [-4.412788, 10.136921, 10.708858], [-6.232379, 6.241149, 10.074158], [-4.50762, 7.818285, 9.507533], [1.034724, 4.089685, 8.978143], [2.634018, 5.742862, 8.351851], [0.91671, 1.659266, 7.861514], [-4.806813, 9.044914, 6.913396], [0.958893, 5.4139, 6.627598], [-5.952121, 6.737495, 5.604813], [0.846112, 3.405412, 4.845119], [2.717819, 5.040319, 5.084782], [-2.618595, 5.272253, 14.218505], [2.64091, 6.989976, 14.63877], [-2.61453, 3.109484, 15.143777], [-0.865833, 4.751717, 15.683934], [-2.611362, 6.478909, 16.298421], [-0.854059, 2.596128, 16.79621], [-2.605288, 4.258479, 17.356689], [-0.855559, 5.937311, 17.89015], [0.903583, 6.515647, 0.258213], [-0.832576, 2.644835, 0.830406], [-2.609387, 4.315381, 1.374128], [2.667349, 5.977882, 1.887886], [0.897426, 7.654417, 2.38216], [-0.803488, 3.850327, 3.007862], [-2.674722, 5.458036, 3.581492], [-0.760164, 1.61271, 3.925398], [0.875103, 7.41846, 13.149116], [-0.854703, 3.653281, 13.166122], [-2.567721, 5.191765, 12.011232], [2.642567, 6.86206, 11.740746], [-2.565115, 3.003569, 11.116583], [-0.803581, 4.645456, 10.554545], [0.944449, 6.348252, 10.042969], [-0.757015, 2.447916, 9.51676], [-2.551605, 4.181366, 8.952346], [-0.7478, 5.735424, 8.331984], [0.963974, 7.543902, 8.04358], [-0.36667, 3.554336, 7.238886], [-2.510078, 4.003094, 6.591763], [-1.201476, 1.775745, 6.140692], [-2.569208, 3.171768, 4.460457], [-0.923945, 5.007055, 5.227586]]}}, {"cell": "Σ5(310) tilt boundary with one Sr", "site": "interstitial, 14 neighbours at 2.70–2.97 Å and the next at 3.38", "energy_from_the_grain_eV": -2.877, "dft_version": "0.2.0", "k_mesh": [5, 4, 2], "energy_eV": -496171.3182708831, "stress_GPa": [[-5.0479, 0.1907, -0.0205], [0.1907, -4.2271, -0.027], [-0.0205, -0.027, -5.2826]], "total_site_moment_bohr_magnetons": 185.39, "start_made_by": "relaxation in the learned potential PET-OMat", "start_angstrom": {"symbols": ["Co", "Co", "Co", "Co", "Co", "Co", "Co", "Co", "Co", "Co", "Co", "Co", "Co", "Co", "Co", "Co", "Co", "Co", "Co", "Co", "Co", "Co", "Co", "Co", "Co", "Co", "Co", "Co", "Co", "Co", "Co", "Co", "Co", "Co", "Co", "Co", "Co", "Co", "Co", "Co", "Co", "Co", "Co", "Co", "Co", "Co", "Co", "Co", "Co", "Co", "Co", "Co", "Co", "Co", "Co", "Co", "Co", "Co", "Co", "Co", "Co", "Co", "Co", "Co", "Co", "Co", "Co", "Co", "Co", "Co", "Co", "Co", "Co", "Co", "Co", "Co", "Co", "Co", "Co", "Co", "Co", "Co", "Co", "Co", "Co", "Co", "Co", "Co", "Co", "Co", "Co", "Co", "Co", "Co", "Co", "Co", "Sr"], "cell": [[3.5138, 5.555806, 0.0], [-7.0276, 5.555806, 0.0], [0.0, 1.111161, 18.178242]], "positions": [[-2.962714, 10.876948, 14.253707], [-0.843876, 7.019836, 14.865051], [-2.76471, 8.583875, 15.237927], [-4.470083, 4.75967, 15.871743], [-6.140489, 6.445024, 16.400995], [-0.872616, 8.139204, 16.911406], [-2.623447, 9.748319, 17.485006], [-4.390134, 5.866396, 18.007627], [-2.622592, 6.453784, 0.393265], [-0.845944, 8.1281, 0.915819], [-2.624346, 9.798072, 1.490472], [-0.857217, 5.888961, 1.942502], [-2.617984, 7.624615, 2.561002], [-0.861764, 9.251722, 3.103693], [-6.134097, 5.391634, 3.654127], [-0.870607, 7.071074, 4.011302], [-2.57714, 5.282665, 14.418065], [-2.642902, 7.312211, 13.085013], [-2.96254, 10.890949, 11.932917], [-0.851093, 7.049077, 11.307685], [-2.772232, 8.597507, 10.952069], [-4.486991, 4.764745, 10.328318], [-2.653192, 6.482102, 9.749912], [-0.877062, 8.163056, 9.263583], [-2.628296, 9.76884, 8.673831], [-4.395736, 5.854006, 8.207257], [-2.622291, 7.616475, 7.591249], [-0.845065, 9.240533, 7.069108], [-6.138855, 5.375164, 6.520092], [-0.851155, 7.048859, 6.200486], [-2.620104, 8.649142, 5.095024], [-4.359198, 4.900901, 5.090053], [1.23753, 5.215647, 14.242552], [-4.426887, 6.843228, 14.639417], [0.987667, 3.057764, 15.190502], [-4.364757, 10.278068, 15.984637], [0.924152, 6.444882, 16.397034], [-4.395965, 8.056392, 16.894271], [0.874939, 4.205051, 17.46103], [2.65118, 5.905903, 18.027724], [-6.140661, 6.449949, 0.388156], [-4.388578, 8.120126, 0.913523], [0.887136, 4.249439, 1.473133], [-4.381701, 5.885147, 1.964492], [0.893393, 2.068859, 2.561368], [-4.382747, 9.255829, 3.10299], [0.882462, 5.394281, 3.643402], [-4.373709, 7.078885, 3.998622], [-6.144139, 7.411705, 13.097469], [-4.27888, 9.066104, 13.10098], [1.26951, 5.226273, 11.961028], [-4.432976, 6.8566, 11.545873], [0.997971, 3.071284, 11.003335], [-4.361117, 10.286078, 10.206229], [-6.143125, 6.465488, 9.776589], [-4.40035, 8.071339, 9.283854], [0.881838, 4.225787, 8.709222], [2.652233, 5.903728, 8.185181], [0.882586, 2.054402, 7.59826], [-4.391398, 9.238517, 7.074883], [0.880326, 5.382612, 6.553568], [-4.379378, 7.062237, 6.175446], [0.890158, 3.0921, 5.094135], [2.635051, 4.900292, 5.091446], [-0.742445, 5.646062, 13.075195], [2.650647, 7.078314, 14.745834], [-2.574873, 3.075198, 15.262591], [-0.711853, 4.715413, 15.673304], [-2.644913, 6.455114, 16.424062], [-0.837922, 2.57067, 16.887693], [-2.597084, 4.22685, 17.394969], [-0.853559, 5.880398, 17.947594], [0.900448, 6.470344, 0.361477], [-0.872642, 2.575723, 0.915025], [-2.613181, 4.240263, 1.461032], [2.644538, 5.893978, 1.97656], [0.887028, 7.623705, 2.568269], [-0.863889, 3.700385, 3.097265], [-2.615498, 5.38775, 3.622701], [-0.863181, 1.526882, 3.996381], [0.914823, 7.317337, 13.086948], [-0.909572, 3.460245, 13.098609], [-2.586021, 5.317613, 11.746634], [2.657748, 7.102742, 11.437841], [-2.57643, 3.090127, 10.923687], [-0.693134, 4.725203, 10.533459], [0.930863, 6.465422, 9.791542], [-0.832589, 2.598168, 9.297433], [-2.601503, 4.247066, 8.781642], [-0.852462, 5.874678, 8.288949], [0.901367, 7.628514, 7.642947], [-0.873731, 3.698525, 7.08868], [-2.60973, 5.373212, 6.573023], [-0.879587, 1.526172, 6.16377], [-2.623244, 3.088778, 5.090844], [-0.873165, 4.891067, 5.09185], [-4.441769, 3.884476, 13.097635]]}, "relaxed_by_dft_angstrom": {"symbols": ["Co", "Co", "Co", "Co", "Co", "Co", "Co", "Co", "Co", "Co", "Co", "Co", "Co", "Co", "Co", "Co", "Co", "Co", "Co", "Co", "Co", "Co", "Co", "Co", "Co", "Co", "Co", "Co", "Co", "Co", "Co", "Co", "Co", "Co", "Co", "Co", "Co", "Co", "Co", "Co", "Co", "Co", "Co", "Co", "Co", "Co", "Co", "Co", "Co", "Co", "Co", "Co", "Co", "Co", "Co", "Co", "Co", "Co", "Co", "Co", "Co", "Co", "Co", "Co", "Co", "Co", "Co", "Co", "Co", "Co", "Co", "Co", "Co", "Co", "Co", "Co", "Co", "Co", "Co", "Co", "Co", "Co", "Co", "Co", "Co", "Co", "Co", "Co", "Co", "Co", "Co", "Co", "Co", "Co", "Co", "Co", "Sr"], "cell": [[3.5138, 5.555806, 0.0], [-7.0276, 5.555806, 0.0], [0.0, 1.111161, 18.178242]], "positions": [[-2.928753, 10.90505, 14.256569], [-0.836255, 7.01262, 14.852456], [-2.756758, 8.600267, 15.225498], [-4.468744, 4.766983, 15.859142], [-6.150811, 6.446026, 16.404737], [-0.874161, 8.138305, 16.905734], [-2.630571, 9.74977, 17.487757], [-4.392938, 5.874558, 18.004462], [-2.619767, 6.453016, 0.389617], [-0.84875, 8.132336, 0.916266], [-2.623138, 9.800984, 1.490383], [-0.85602, 5.890034, 1.944948], [-2.614466, 7.627826, 2.567862], [-0.859538, 9.256079, 3.115175], [-6.13194, 5.39037, 3.651356], [-0.870339, 7.075426, 4.01359], [-2.573577, 5.284456, 14.43591], [-2.707079, 7.211318, 13.086679], [-2.928335, 10.91421, 11.927708], [-0.844334, 7.024961, 11.316279], [-2.764744, 8.605053, 10.953759], [-4.489009, 4.767214, 10.333138], [-2.658512, 6.484788, 9.754616], [-0.880222, 8.15624, 9.268946], [-2.633093, 9.766744, 8.669439], [-4.396592, 5.860087, 8.206177], [-2.618092, 7.613225, 7.590477], [-0.845866, 9.246345, 7.069169], [-6.139571, 5.375632, 6.525468], [-0.846712, 7.057214, 6.202363], [-2.614789, 8.657682, 5.095367], [-4.354399, 4.917875, 5.094625], [1.19539, 5.206181, 14.263954], [-4.429957, 6.878605, 14.655985], [0.986025, 3.060942, 15.205844], [-4.3533, 10.281129, 15.932764], [0.930811, 6.438963, 16.388638], [-4.393908, 8.061166, 16.911715], [0.89036, 4.203212, 17.465369], [2.65071, 5.903101, 18.022369], [-6.139399, 6.45429, 0.393225], [-4.38524, 8.121724, 0.922896], [0.888617, 4.251061, 1.474666], [-4.377765, 5.886419, 1.967367], [0.894103, 2.07157, 2.575545], [-4.381904, 9.262026, 3.114252], [0.882383, 5.395597, 3.637943], [-4.368365, 7.086006, 3.998669], [-6.143023, 7.433433, 13.096098], [-4.283838, 9.114739, 13.100533], [1.22585, 5.21595, 11.931893], [-4.435155, 6.879779, 11.535072], [1.006534, 3.070073, 10.984272], [-4.345753, 10.285614, 10.25385], [-6.148229, 6.461465, 9.772895], [-4.396265, 8.072725, 9.257024], [0.895289, 4.219252, 8.70581], [2.653687, 5.900748, 8.188431], [0.884203, 2.052108, 7.588128], [-4.389001, 9.243043, 7.06461], [0.880722, 5.379591, 6.562239], [-4.374568, 7.073369, 6.176154], [0.890721, 3.099417, 5.088921], [2.631823, 4.916936, 5.09182], [-0.763071, 5.583981, 13.077928], [2.65764, 7.106925, 14.740969], [-2.582049, 3.077529, 15.280931], [-0.721666, 4.703446, 15.691524], [-2.643855, 6.46499, 16.416996], [-0.837566, 2.568117, 16.911221], [-2.598435, 4.236953, 17.407002], [-0.847638, 5.887621, 17.941059], [0.898709, 6.474048, 0.359624], [-0.867502, 2.582875, 0.914625], [-2.612951, 4.242154, 1.46047], [2.64393, 5.896725, 1.97408], [0.887691, 7.628314, 2.572144], [-0.863619, 3.703049, 3.105811], [-2.613053, 5.383632, 3.620552], [-0.866363, 1.531384, 3.997526], [0.925888, 7.279344, 13.082716], [-0.949829, 3.375576, 13.097607], [-2.580075, 5.285792, 11.723561], [2.671384, 7.13125, 11.439224], [-2.585589, 3.080225, 10.899194], [-0.700208, 4.697975, 10.515677], [0.939008, 6.450174, 9.79923], [-0.832588, 2.585915, 9.269077], [-2.601923, 4.252498, 8.777837], [-0.849091, 5.879679, 8.301521], [0.898022, 7.632146, 7.648299], [-0.872072, 3.706185, 7.086197], [-2.605824, 5.368892, 6.5785], [-0.886685, 1.536765, 6.16784], [-2.626696, 3.094348, 5.086179], [-0.870104, 4.898725, 5.093316], [-4.428721, 3.853695, 13.093047]]}}, {"cell": "Σ5(310) tilt boundary with one Sr", "site": "in place of one Co, 0.2 Å from site 2, 14 neighbours at 2.72–2.96 Å and the next at 3.38", "energy_from_the_grain_eV": -2.849, "dft_version": "0.2.0", "k_mesh": [5, 4, 2], "energy_eV": -491040.0041417551, "stress_GPa": [[-2.9377, 0.1899, -0.0185], [0.1899, -2.1237, -0.0464], [-0.0185, -0.0464, -3.168]], "total_site_moment_bohr_magnetons": 184.13, "start_made_by": "relaxation in the learned potential PET-OMat", "start_angstrom": {"symbols": ["Co", "Co", "Co", "Co", "Co", "Co", "Co", "Co", "Co", "Co", "Co", "Co", "Co", "Co", "Co", "Co", "Co", "Co", "Co", "Co", "Co", "Co", "Co", "Co", "Co", "Co", "Co", "Co", "Co", "Co", "Co", "Co", "Co", "Co", "Co", "Co", "Co", "Co", "Co", "Co", "Co", "Co", "Co", "Co", "Co", "Co", "Co", "Co", "Co", "Co", "Co", "Co", "Co", "Co", "Co", "Co", "Co", "Co", "Co", "Co", "Co", "Co", "Co", "Co", "Co", "Co", "Co", "Co", "Co", "Co", "Co", "Co", "Co", "Co", "Co", "Co", "Co", "Co", "Co", "Co", "Co", "Sr", "Co", "Co", "Co", "Co", "Co", "Co", "Co", "Co", "Co", "Co", "Co", "Co", "Co", "Co"], "cell": [[3.5138, 5.555806, 0.0], [-7.0276, 5.555806, 0.0], [0.0, 1.111161, 18.178242]], "positions": [[-2.590559, 10.753915, 14.216786], [-0.913769, 6.857494, 14.605649], [-2.6101, 8.583365, 15.177882], [-4.437043, 4.690699, 15.809228], [-6.136082, 6.414378, 16.357444], [-0.893673, 8.036422, 16.842652], [-2.633519, 9.719617, 17.444385], [-4.396691, 5.841365, 17.975238], [-2.636088, 6.406922, 0.364972], [-0.877655, 8.072829, 0.892031], [-2.63788, 9.755054, 1.462393], [-0.87405, 5.840463, 1.947765], [-2.635633, 7.571324, 2.556027], [-0.879162, 9.200586, 3.098727], [-6.151002, 5.335738, 3.641914], [-0.877841, 7.018485, 4.008118], [-2.670704, 7.464568, 13.09577], [-0.801061, 9.160162, 13.092836], [-2.590327, 10.763794, 11.977229], [-0.913049, 6.870009, 11.580736], [-2.609601, 8.589736, 11.015289], [-4.438269, 4.691773, 10.394819], [-2.646283, 6.424206, 9.810659], [-0.894798, 8.047905, 9.345311], [-2.632678, 9.730075, 8.731646], [-4.395473, 5.828344, 8.252419], [-2.633949, 7.558717, 7.627122], [-0.875123, 9.185596, 7.107432], [-6.15464, 5.325253, 6.571105], [-0.863526, 7.007401, 6.196979], [-2.636323, 8.590824, 5.109605], [-4.39399, 4.839266, 5.10518], [1.072505, 5.297724, 14.2655], [-4.415439, 6.991327, 14.689963], [0.954169, 3.070491, 15.246951], [-4.314673, 10.239128, 15.777475], [0.876894, 6.415369, 16.35397], [-4.379018, 8.062904, 16.872143], [0.887794, 4.182713, 17.409337], [2.640329, 5.853253, 17.951117], [-6.155653, 6.420774, 0.342451], [-4.395206, 8.08667, 0.898815], [0.881562, 4.197817, 1.457123], [-4.397887, 5.84355, 1.949052], [0.874825, 2.015003, 2.555063], [-4.393398, 9.20074, 3.100134], [0.875757, 5.333323, 3.637713], [-4.392873, 7.020494, 4.009144], [-6.098289, 7.308634, 13.094362], [-4.474746, 9.211284, 13.090922], [1.066206, 5.306224, 11.920678], [-4.413962, 7.001206, 11.494427], [0.951542, 3.077197, 10.946262], [-4.312494, 10.238744, 10.427871], [-6.135768, 6.425174, 9.82994], [-4.37788, 8.075435, 9.31466], [0.886325, 4.192477, 8.76959], [2.639542, 5.839527, 8.280892], [0.869379, 2.014963, 7.661308], [-4.396144, 9.197254, 7.10372], [0.88196, 5.321434, 6.578918], [-4.405408, 7.013835, 6.199286], [0.877236, 3.035529, 5.105923], [2.631867, 4.841355, 5.101617], [-2.869668, 5.338315, 14.243266], [2.694745, 6.893934, 14.689367], [-2.74459, 3.031344, 15.217502], [-0.896632, 4.764781, 15.831671], [-2.647333, 6.410079, 16.37363], [-0.879675, 2.530556, 16.791791], [-2.646267, 4.168695, 17.410443], [-0.879398, 5.839057, 17.97068], [0.885069, 6.414113, 0.341539], [-0.878237, 2.521488, 0.878153], [-2.637538, 4.192126, 1.459571], [2.634535, 5.841689, 1.945026], [0.87978, 7.56803, 2.552359], [-0.878683, 3.64449, 3.093742], [-2.634491, 5.333333, 3.638551], [-0.880355, 1.465227, 4.011034], [0.843497, 7.305832, 13.095038], [-0.894108, 3.919479, 13.097204], [-2.863125, 5.348259, 11.942871], [2.69243, 6.904166, 11.496696], [-2.741411, 3.03936, 10.975344], [-0.898496, 4.765258, 10.374358], [0.874083, 6.427634, 9.83248], [-0.880973, 2.542058, 9.396794], [-2.646132, 4.180893, 8.764832], [-0.880735, 5.825031, 8.256016], [0.885453, 7.564899, 7.662252], [-0.879081, 3.633809, 7.124117], [-2.637283, 5.319975, 6.570068], [-0.880694, 1.452608, 6.203744], [-2.63533, 3.035628, 5.104241], [-0.876897, 4.832813, 5.109437]]}, "relaxed_by_dft_angstrom": {"symbols": ["Co", "Co", "Co", "Co", "Co", "Co", "Co", "Co", "Co", "Co", "Co", "Co", "Co", "Co", "Co", "Co", "Co", "Co", "Co", "Co", "Co", "Co", "Co", "Co", "Co", "Co", "Co", "Co", "Co", "Co", "Co", "Co", "Co", "Co", "Co", "Co", "Co", "Co", "Co", "Co", "Co", "Co", "Co", "Co", "Co", "Co", "Co", "Co", "Co", "Co", "Co", "Co", "Co", "Co", "Co", "Co", "Co", "Co", "Co", "Co", "Co", "Co", "Co", "Co", "Co", "Co", "Co", "Co", "Co", "Co", "Co", "Co", "Co", "Co", "Co", "Co", "Co", "Co", "Co", "Co", "Co", "Sr", "Co", "Co", "Co", "Co", "Co", "Co", "Co", "Co", "Co", "Co", "Co", "Co", "Co", "Co"], "cell": [[3.5138, 5.555806, 0.0], [-7.0276, 5.555806, 0.0], [0.0, 1.111161, 18.178242]], "positions": [[-2.566496, 10.767312, 14.221298], [-0.934942, 6.870279, 14.61117], [-2.610451, 8.596927, 15.17966], [-4.432901, 4.683209, 15.81028], [-6.130993, 6.415105, 16.367013], [-0.897923, 8.031884, 16.862225], [-2.631721, 9.71711, 17.452279], [-4.395619, 5.841014, 17.97902], [-2.636775, 6.405232, 0.370644], [-0.877113, 8.073215, 0.898101], [-2.637699, 9.754946, 1.466399], [-0.873081, 5.838467, 1.948787], [-2.633833, 7.570508, 2.563911], [-0.880383, 9.201477, 3.105849], [-6.152502, 5.337108, 3.64045], [-0.876029, 7.018588, 4.008429], [-2.702476, 7.459479, 13.096471], [-0.840425, 9.167356, 13.093621], [-2.562532, 10.776369, 11.969715], [-0.935388, 6.874472, 11.581467], [-2.605846, 8.600916, 11.014709], [-4.433779, 4.681836, 10.387631], [-2.650059, 6.417816, 9.812892], [-0.899153, 8.042159, 9.321341], [-2.629734, 9.728316, 8.721045], [-4.3916, 5.831756, 8.245579], [-2.632288, 7.554911, 7.616516], [-0.874014, 9.190927, 7.09901], [-6.156022, 5.324863, 6.571789], [-0.85627, 7.012011, 6.196511], [-2.634405, 8.595167, 5.105476], [-4.395611, 4.851028, 5.102453], [1.078176, 5.288298, 14.273208], [-4.409543, 7.022148, 14.708562], [0.957896, 3.078516, 15.245398], [-4.308268, 10.245505, 15.772539], [0.875061, 6.407729, 16.344765], [-4.375749, 8.069269, 16.893415], [0.889646, 4.186739, 17.415653], [2.642249, 5.853468, 17.950788], [-6.157142, 6.423175, 0.348703], [-4.394305, 8.086868, 0.906574], [0.879859, 4.194848, 1.458228], [-4.398182, 5.841726, 1.953834], [0.873302, 2.015696, 2.561949], [-4.393007, 9.202448, 3.106321], [0.875076, 5.328814, 3.634106], [-4.39243, 7.024722, 4.00766], [-6.046602, 7.309353, 13.093166], [-4.415119, 9.250024, 13.092607], [1.075636, 5.291683, 11.911885], [-4.406525, 7.031363, 11.4777], [0.955649, 3.080734, 10.94252], [-4.301945, 10.240956, 10.430462], [-6.129466, 6.424292, 9.819276], [-4.373485, 8.079142, 9.291003], [0.887223, 4.194172, 8.765753], [2.639151, 5.84024, 8.282052], [0.865164, 2.017664, 7.654337], [-4.39653, 9.199549, 7.096326], [0.882323, 5.315308, 6.583508], [-4.410092, 7.020606, 6.196621], [0.873729, 3.036535, 5.09938], [2.629782, 4.847831, 5.10008], [-2.886001, 5.332914, 14.244659], [2.705267, 6.907614, 14.675499], [-2.74724, 3.028312, 15.211767], [-0.903676, 4.762196, 15.814195], [-2.653418, 6.406677, 16.372512], [-0.878754, 2.525795, 16.800335], [-2.649676, 4.166269, 17.418998], [-0.883286, 5.835917, 17.970505], [0.886086, 6.408239, 0.339388], [-0.879431, 2.521187, 0.880924], [-2.637688, 4.190516, 1.462426], [2.633265, 5.840111, 1.946299], [0.879262, 7.566838, 2.556779], [-0.878826, 3.644366, 3.101071], [-2.632115, 5.329906, 3.638111], [-0.884125, 1.465562, 4.011224], [0.802966, 7.253947, 13.094085], [-0.901561, 3.849791, 13.097218], [-2.884159, 5.339408, 11.941802], [2.703877, 6.910651, 11.511361], [-2.747869, 3.031191, 10.974779], [-0.908214, 4.761345, 10.386079], [0.8691, 6.413851, 9.842468], [-0.88164, 2.534565, 9.390082], [-2.649816, 4.179323, 8.75645], [-0.884832, 5.823143, 8.253894], [0.885106, 7.559795, 7.666356], [-0.883212, 3.635097, 7.12222], [-2.636686, 5.322433, 6.566684], [-0.886223, 1.456659, 6.203829], [-2.635549, 3.039778, 5.102233], [-0.873426, 4.838225, 5.111141]]}}, {"cell": "clean Σ5(100) twist boundary", "dft_version": "0.2.0", "k_mesh": [4, 4, 2], "energy_eV": -513145.8008726877, "stress_GPa": [[2.1205, -0.0032, 0.052], [-0.0032, 2.1253, -0.1039], [0.052, -0.1039, 0.7762]], "total_site_moment_bohr_magnetons": 195.7, "start_made_by": "relaxation in the learned potential PET-OMat", "start_angstrom": {"symbols": ["Co", "Co", "Co", "Co", "Co", "Co", "Co", "Co", "Co", "Co", "Co", "Co", "Co", "Co", "Co", "Co", "Co", "Co", "Co", "Co", "Co", "Co", "Co", "Co", "Co", "Co", "Co", "Co", "Co", "Co", "Co", "Co", "Co", "Co", "Co", "Co", "Co", "Co", "Co", "Co", "Co", "Co", "Co", "Co", "Co", "Co", "Co", "Co", "Co", "Co", "Co", "Co", "Co", "Co", "Co", "Co", "Co", "Co", "Co", "Co", "Co", "Co", "Co", "Co", "Co", "Co", "Co", "Co", "Co", "Co", "Co", "Co", "Co", "Co", "Co", "Co", "Co", "Co", "Co", "Co", "Co", "Co", "Co", "Co", "Co", "Co", "Co", "Co", "Co", "Co", "Co", "Co", "Co", "Co", "Co", "Co", "Co", "Co", "Co", "Co"], "cell": [[7.453895, -2.484632, 0.0], [2.484632, 7.453895, 0.0], [0.041411, -0.082821, 18.012229]], "positions": [[7.555285, 2.411191, 14.566749], [2.457577, 2.412761, 14.564645], [2.53662, 4.83325, 14.547994], [4.999454, 2.428413, 14.39701], [7.508661, -0.006897, 14.579157], [8.761604, 3.664341, 16.238944], [3.777966, 3.635213, 16.248772], [6.243269, 1.19243, 16.242713], [1.264661, 1.160509, 16.253542], [1.291151, 3.660859, 16.351185], [2.486001, 7.464932, 0.010518], [7.440442, 0.000803, 0.009139], [7.444361, 2.511895, 0.010707], [2.500426, 2.479785, 0.010321], [2.503322, 4.995065, 0.011922], [1.223394, 1.243916, 1.786878], [1.245772, 3.738006, 1.681547], [8.720062, 3.747938, 1.788441], [3.739682, 3.717143, 1.787354], [6.204811, 1.275381, 1.787699], [2.422438, 2.496818, 3.469056], [2.486878, 4.914631, 3.468794], [2.488417, 7.46432, 3.637353], [7.458682, 0.075435, 3.467399], [7.521989, 2.493816, 3.467871], [2.769241, 5.7717, 12.472725], [7.165768, -0.792041, 12.474829], [6.664953, 2.788164, 12.49148], [8.703415, 1.23207, 12.642464], [3.291428, 2.215989, 12.460317], [6.980185, 1.015601, 10.80053], [1.482067, 2.015431, 10.790702], [8.460918, 2.968712, 10.796761], [2.963584, 3.974241, 10.785932], [7.464391, -2.47404, 10.688289], [8.698516, 1.25148, 9.016727], [3.215246, 2.239615, 9.018106], [2.741839, 5.705359, 9.016538], [7.203685, -0.715155, 9.016925], [6.733015, 2.747258, 9.015323], [2.964139, 3.974005, 7.240367], [4.972838, 2.495453, 7.345698], [6.980726, 1.01503, 7.238804], [1.48323, 2.018467, 7.239891], [8.462793, 2.970995, 7.239546], [7.170519, -0.787765, 5.558189], [6.658802, 2.782363, 5.558451], [8.699477, 1.253781, 5.389892], [3.285895, 2.209428, 5.559846], [2.773953, 5.778308, 5.559375], [2.586021, -0.073441, 14.566749], [7.426841, 4.897393, 14.564645], [5.021252, -0.136013, 14.547994], [2.514822, 7.397676, 14.39701], [5.024029, 4.962367, 14.579157], [3.792341, 1.17971, 16.238944], [6.262598, -1.33405, 16.248772], [3.758637, 6.161694, 16.242713], [6.233924, 3.645141, 16.253542], [6.260415, 6.145491, 16.351185], [4.970633, 2.495669, 0.010518], [4.95581, 4.970066, 0.009139], [2.475097, 0.027263, 0.010707], [7.469689, 4.964416, 0.010321], [4.987954, 0.025801, 0.011922], [6.192657, 3.728548, 1.786878], [6.215035, 6.222638, 1.681547], [3.750799, 1.263307, 1.788441], [6.224313, -1.25212, 1.787354], [3.720179, 6.244645, 1.787699], [7.391701, 4.98145, 3.469056], [4.97151, -0.054632, 3.468794], [4.973049, 2.495057, 3.637353], [4.97405, 5.044698, 3.467399], [2.552725, 0.009185, 3.467871], [5.253872, 0.802436, 12.472725], [4.681136, 4.177223, 12.474829], [1.69569, 0.303532, 12.49148], [3.734152, -1.252562, 12.642464], [8.260691, 4.700621, 12.460317], [4.495553, 5.984865, 10.80053], [6.451331, 4.500063, 10.790702], [3.491655, 0.48408, 10.796761], [5.448216, -0.995022, 10.785932], [4.979759, 2.495223, 10.688289], [3.729253, -1.233151, 9.016727], [8.184509, 4.724247, 9.018106], [5.226471, 0.736095, 9.016538], [4.719053, 4.254109, 9.016925], [1.763752, 0.262626, 9.015323], [5.448771, -0.995259, 7.240367], [7.45747, -2.473811, 7.345698], [4.496095, 5.984294, 7.238804], [6.452494, 4.503098, 7.239891], [3.49353, 0.486364, 7.239546], [4.685887, 4.181498, 5.558189], [1.689539, 0.297731, 5.558451], [3.730213, -1.230851, 5.389892], [8.255159, 4.69406, 5.559846], [5.258585, 0.809045, 5.559375]]}, "relaxed_by_dft_angstrom": {"symbols": ["Co", "Co", "Co", "Co", "Co", "Co", "Co", "Co", "Co", "Co", "Co", "Co", "Co", "Co", "Co", "Co", "Co", "Co", "Co", "Co", "Co", "Co", "Co", "Co", "Co", "Co", "Co", "Co", "Co", "Co", "Co", "Co", "Co", "Co", "Co", "Co", "Co", "Co", "Co", "Co", "Co", "Co", "Co", "Co", "Co", "Co", "Co", "Co", "Co", "Co", "Co", "Co", "Co", "Co", "Co", "Co", "Co", "Co", "Co", "Co", "Co", "Co", "Co", "Co", "Co", "Co", "Co", "Co", "Co", "Co", "Co", "Co", "Co", "Co", "Co", "Co", "Co", "Co", "Co", "Co", "Co", "Co", "Co", "Co", "Co", "Co", "Co", "Co", "Co", "Co", "Co", "Co", "Co", "Co", "Co", "Co", "Co", "Co", "Co", "Co"], "cell": [[7.453895, -2.484632, 0.0], [2.484632, 7.453895, 0.0], [0.041411, -0.082821, 18.012229]], "positions": [[7.574829, 2.418711, 14.557733], [2.432145, 2.408647, 14.555177], [2.541164, 4.8124, 14.54188], [4.997622, 2.438359, 14.390403], [7.501468, 0.018266, 14.568661], [8.760157, 3.667073, 16.238679], [3.775393, 3.638, 16.252567], [6.242209, 1.196888, 16.241998], [1.262055, 1.164891, 16.256473], [1.288668, 3.663792, 16.35432], [2.48478, 7.466717, 0.010639], [7.432556, 0.006865, 0.010212], [7.447611, 2.520779, 0.010316], [2.496038, 2.474037, 0.010935], [2.510206, 4.99364, 0.011153], [1.222444, 1.245851, 1.785334], [1.245297, 3.739597, 1.678866], [8.720533, 3.748169, 1.787261], [3.738557, 3.717602, 1.785328], [6.205424, 1.27712, 1.787202], [2.399749, 2.491655, 3.476951], [2.492056, 4.89271, 3.477289], [2.486952, 7.46588, 3.64385], [7.45224, 0.099365, 3.477366], [7.544876, 2.500732, 3.477572], [2.786984, 5.782823, 12.481741], [7.147217, -0.809918, 12.484297], [6.650999, 2.804309, 12.497594], [8.710272, 1.224636, 12.649071], [3.307243, 2.195138, 12.470813], [6.981502, 1.012804, 10.800795], [1.482753, 2.0117, 10.786907], [8.463848, 2.965188, 10.797476], [2.965526, 3.969527, 10.783001], [7.465246, -2.477787, 10.685154], [8.699212, 1.249433, 9.016606], [3.215365, 2.22967, 9.017033], [2.750897, 5.702629, 9.016929], [7.196454, -0.715217, 9.016311], [6.736006, 2.75362, 9.016092], [2.965117, 3.972084, 7.241911], [4.973826, 2.494118, 7.348379], [6.981194, 1.015268, 7.239984], [1.482923, 2.017292, 7.241917], [8.464552, 2.970443, 7.240043], [7.152775, -0.802818, 5.550295], [6.644372, 2.799658, 5.549956], [8.699845, 1.251672, 5.383395], [3.301175, 2.189917, 5.549879], [2.793218, 5.792469, 5.549673], [2.605566, -0.06592, 14.557733], [7.401409, 4.893279, 14.555177], [5.025795, -0.156864, 14.54188], [2.51299, 7.407622, 14.390403], [5.016837, 4.987529, 14.568661], [3.790894, 1.182442, 16.238679], [6.260024, -1.331263, 16.252567], [3.757577, 6.166151, 16.241998], [6.231318, 3.649522, 16.256473], [6.257931, 6.148423, 16.35432], [4.969412, 2.497453, 0.010639], [4.947925, 4.976129, 0.010212], [2.478348, 0.036147, 0.010316], [7.465301, 4.958669, 0.010935], [4.994838, 0.024376, 0.011153], [6.191707, 3.730483, 1.785334], [6.21456, 6.224229, 1.678866], [3.751269, 1.263538, 1.787261], [6.223189, -1.251661, 1.785328], [3.720792, 6.246383, 1.787202], [7.369012, 4.976286, 3.476951], [4.976688, -0.076554, 3.477289], [4.971583, 2.496616, 3.64385], [4.967609, 5.068629, 3.477366], [2.575613, 0.016101, 3.477572], [5.271616, 0.813559, 12.481741], [4.662586, 4.159346, 12.484297], [1.681735, 0.319677, 12.497594], [3.741009, -1.259995, 12.649071], [8.276506, 4.679769, 12.470813], [4.49687, 5.982068, 10.800795], [6.452016, 4.496331, 10.786907], [3.494584, 0.480557, 10.797476], [5.450158, -0.999736, 10.783001], [4.980614, 2.491477, 10.685154], [3.729948, -1.235199, 9.016606], [8.184628, 4.714302, 9.017033], [5.235528, 0.733366, 9.016929], [4.711823, 4.254047, 9.016311], [1.766742, 0.268989, 9.016092], [5.449749, -0.99718, 7.241911], [7.458458, -2.475146, 7.348379], [4.496562, 5.984532, 7.239984], [6.452186, 4.501924, 7.241917], [3.495288, 0.485811, 7.240043], [4.668143, 4.166445, 5.550295], [1.675108, 0.315026, 5.549956], [3.730581, -1.232959, 5.383395], [8.270438, 4.674549, 5.549879], [5.27785, 0.823206, 5.549673]]}}, {"cell": "Σ5(100) twist boundary with one Sr", "site": "in place of one Co, with the grains slid, 9 neighbours at 2.77–3.13 Å and the next at 3.24", "energy_from_the_grain_eV": -2.472, "dft_version": "0.2.0", "k_mesh": [4, 4, 2], "energy_eV": -511566.82867926336, "stress_GPa": [[-2.5909, 0.2906, -0.023], [0.2906, -1.6507, 0.9689], [-0.023, 0.9689, -2.8833]], "total_site_moment_bohr_magnetons": 192.03, "start_made_by": "relaxation in the learned potential PET-OMat", "start_angstrom": {"symbols": ["Co", "Co", "Co", "Co", "Co", "Co", "Co", "Co", "Co", "Co", "Co", "Co", "Co", "Co", "Co", "Co", "Co", "Co", "Co", "Co", "Co", "Co", "Co", "Co", "Co", "Co", "Co", "Co", "Co", "Co", "Co", "Co", "Co", "Co", "Co", "Co", "Co", "Co", "Co", "Co", "Sr", "Co", "Co", "Co", "Co", "Co", "Co", "Co", "Co", "Co", "Co", "Co", "Co", "Co", "Co", "Co", "Co", "Co", "Co", "Co", "Co", "Co", "Co", "Co", "Co", "Co", "Co", "Co", "Co", "Co", "Co", "Co", "Co", "Co", "Co", "Co", "Co", "Co", "Co", "Co", "Co", "Co", "Co", "Co", "Co", "Co", "Co", "Co", "Co", "Co", "Co", "Co", "Co", "Co", "Co", "Co", "Co", "Co", "Co", "Co"], "cell": [[7.453895, -2.484632, 0.0], [2.484632, 7.453895, 0.0], [0.041411, -0.082821, 18.012229]], "positions": [[7.19353, 2.280177, 14.629247], [2.113433, 2.2676, 14.454435], [2.178315, 4.826809, 14.593664], [4.741986, 2.396902, 14.501227], [7.114696, -0.06393, 14.603791], [8.40152, 3.617411, 16.250724], [3.413132, 3.572992, 16.237115], [5.890516, 1.124543, 16.344201], [0.950074, 1.113598, 16.281913], [0.966536, 3.567677, 16.308509], [2.151851, 7.414875, 0.008955], [7.114311, -0.051784, -0.000753], [7.138128, 2.450787, -0.001156], [2.14789, 2.428776, 0.023358], [2.150822, 4.91614, 0.006729], [0.918075, 1.227821, 1.784367], [0.908851, 3.669314, 1.747649], [8.379986, 3.694749, 1.749866], [3.352237, 3.677668, 1.793883], [5.875802, 1.211633, 1.706787], [2.030228, 2.425918, 3.689876], [2.134094, 4.918967, 3.471415], [2.144058, 7.530156, 3.541596], [7.069422, 0.034953, 3.475521], [7.132242, 2.47264, 3.434824], [3.164351, 5.798885, 12.673574], [7.558416, -0.773961, 12.523627], [7.008609, 2.871056, 12.497946], [8.968192, 1.267114, 12.626471], [3.556007, 2.266694, 12.527278], [7.292506, 1.036253, 10.857049], [1.832903, 2.062335, 10.773578], [8.808114, 3.024644, 10.904913], [3.314594, 4.029939, 10.860862], [7.776076, -2.504482, 10.816725], [9.047739, 1.313052, 9.13352], [3.62892, 2.253174, 9.061143], [3.020836, 5.724114, 9.047207], [7.458369, -0.752359, 9.194546], [7.057255, 2.811951, 9.169123], [3.357387, 3.72485, 6.341746], [5.588586, 2.473428, 7.381256], [7.383332, 0.975025, 7.454484], [1.709559, 1.891491, 7.648699], [8.594563, 3.007364, 7.358106], [7.666607, -0.648827, 5.663403], [6.017745, 3.598463, 5.21568], [8.254437, 1.547474, 5.231017], [3.765672, 1.155145, 4.930025], [3.258197, 6.186297, 5.150992], [2.23594, -0.206768, 14.614822], [7.077343, 4.757499, 14.4683], [4.670618, -0.144072, 14.601329], [2.266753, 7.369666, 14.495416], [4.63161, 4.903651, 14.620618], [3.426763, 1.129502, 16.248236], [5.906037, -1.391968, 16.242569], [3.407332, 6.099435, 16.328025], [5.910723, 3.594986, 16.295442], [5.928263, 6.058297, 16.325192], [4.599235, 2.447069, 0.013513], [4.588869, 4.922897, 0.001886], [2.147931, -0.018969, 0.013338], [7.119973, 4.915342, 0.004205], [4.620268, -0.043616, 0.018039], [5.866544, 3.702274, 1.673764], [5.828171, 6.158734, 1.726134], [3.364908, 1.228861, 1.79238], [5.893558, -1.297516, 1.707133], [3.378244, 6.189025, 1.761302], [7.046762, 4.902058, 3.397218], [4.659224, -0.137228, 3.355548], [4.711486, 2.514884, 3.428239], [4.603504, 4.924917, 3.528425], [2.162697, -0.062018, 3.498309], [5.63824, 0.84413, 12.675579], [5.060009, 4.191162, 12.544159], [2.032401, 0.381181, 12.479309], [3.960004, -1.209473, 12.646297], [8.519812, 4.75144, 12.544958], [4.792582, 5.978839, 10.844566], [6.756287, 4.559455, 10.795589], [3.831262, 0.544408, 10.868617], [5.756034, -0.940542, 10.92347], [5.298029, 2.516629, 10.824384], [4.070917, -1.166831, 9.0855], [8.487719, 4.758938, 9.113778], [5.572911, 0.783298, 9.142275], [5.047565, 4.28256, 9.046787], [2.077474, 0.240358, 9.152043], [5.84577, -0.875793, 7.422869], [7.574839, -2.587543, 7.276199], [4.79315, 6.116048, 7.422434], [6.785331, 4.658119, 7.23667], [3.916443, 0.575316, 7.264204], [5.735788, 6.003072, 5.272538], [1.922726, 0.49511, 5.839079], [5.552875, -1.283341, 5.178072], [8.381986, 3.880691, 5.228055], [5.969641, 1.145827, 5.413454]]}, "relaxed_by_dft_angstrom": {"symbols": ["Co", "Co", "Co", "Co", "Co", "Co", "Co", "Co", "Co", "Co", "Co", "Co", "Co", "Co", "Co", "Co", "Co", "Co", "Co", "Co", "Co", "Co", "Co", "Co", "Co", "Co", "Co", "Co", "Co", "Co", "Co", "Co", "Co", "Co", "Co", "Co", "Co", "Co", "Co", "Co", "Sr", "Co", "Co", "Co", "Co", "Co", "Co", "Co", "Co", "Co", "Co", "Co", "Co", "Co", "Co", "Co", "Co", "Co", "Co", "Co", "Co", "Co", "Co", "Co", "Co", "Co", "Co", "Co", "Co", "Co", "Co", "Co", "Co", "Co", "Co", "Co", "Co", "Co", "Co", "Co", "Co", "Co", "Co", "Co", "Co", "Co", "Co", "Co", "Co", "Co", "Co", "Co", "Co", "Co", "Co", "Co", "Co", "Co", "Co", "Co"], "cell": [[7.453895, -2.484632, 0.0], [2.484632, 7.453895, 0.0], [0.041411, -0.082821, 18.012229]], "positions": [[7.175236, 2.263642, 14.630254], [2.116554, 2.267512, 14.454166], [2.163904, 4.8439, 14.591568], [4.747403, 2.382903, 14.506594], [7.097684, -0.084992, 14.604781], [8.399241, 3.610829, 16.25123], [3.405707, 3.57131, 16.230163], [5.888686, 1.118114, 16.350742], [0.948507, 1.108375, 16.280975], [0.959408, 3.567046, 16.310664], [2.152273, 7.419003, -0.000333], [7.116135, -0.054654, -0.005753], [7.133794, 2.444542, -0.004163], [2.145649, 2.435602, 0.012307], [2.140636, 4.92086, 0.001901], [0.911741, 1.229882, 1.782652], [0.913663, 3.677998, 1.753173], [8.373529, 3.702589, 1.744818], [3.354691, 3.676029, 1.802807], [5.873688, 1.216283, 1.698388], [2.05967, 2.396109, 3.673292], [2.133922, 4.957232, 3.465149], [2.131082, 7.540255, 3.51103], [7.073031, 0.033408, 3.460828], [7.115665, 2.475167, 3.409769], [3.152139, 5.800109, 12.666673], [7.588096, -0.775217, 12.523969], [7.038757, 2.867001, 12.501362], [8.960383, 1.263778, 12.612147], [3.539505, 2.282291, 12.514253], [7.291538, 1.03811, 10.855013], [1.833337, 2.053543, 10.758419], [8.805773, 3.024976, 10.894145], [3.313583, 4.026345, 10.855735], [7.776549, -2.503738, 10.814156], [9.029957, 1.317263, 9.140801], [3.627443, 2.248896, 9.080111], [3.025141, 5.718985, 9.07113], [7.466117, -0.765594, 9.209777], [7.053454, 2.803615, 9.170924], [3.345511, 3.721263, 6.334073], [5.592337, 2.450167, 7.373208], [7.407988, 0.97031, 7.424997], [1.702139, 1.867184, 7.694538], [8.569918, 3.024635, 7.34475], [7.683681, -0.651976, 5.664613], [6.049724, 3.580738, 5.236999], [8.24722, 1.576061, 5.219722], [3.816687, 1.124623, 4.964044], [3.242876, 6.236548, 5.172817], [2.22513, -0.224319, 14.609765], [7.086253, 4.757706, 14.476985], [4.659582, -0.126303, 14.60975], [2.276262, 7.356375, 14.500857], [4.614858, 4.884694, 14.616077], [3.422462, 1.126276, 16.249484], [5.904007, -1.396019, 16.239643], [3.405122, 6.091571, 16.332542], [5.90556, 3.59038, 16.29219], [5.920938, 6.05562, 16.326104], [4.598434, 2.450055, 0.004297], [4.586207, 4.909278, -0.002758], [2.141845, -0.029028, 0.005219], [7.116124, 4.917306, -0.007099], [4.609751, -0.042337, 0.011211], [5.862391, 3.702552, 1.685812], [5.822467, 6.151959, 1.717916], [3.359325, 1.225618, 1.782363], [5.889618, -1.293235, 1.701653], [3.37454, 6.187133, 1.758664], [7.066798, 4.909629, 3.395327], [4.646811, -0.10775, 3.314824], [4.712775, 2.494665, 3.418268], [4.603381, 4.902646, 3.510726], [2.157327, -0.075814, 3.483733], [5.635996, 0.85283, 12.677317], [5.084023, 4.176413, 12.545411], [2.054024, 0.375958, 12.477702], [3.944393, -1.215038, 12.647314], [8.500509, 4.77114, 12.539947], [4.795382, 5.967321, 10.84623], [6.761941, 4.552053, 10.792364], [3.843341, 0.539391, 10.872611], [5.754525, -0.943124, 10.936431], [5.305269, 2.520582, 10.809893], [4.080244, -1.175068, 9.111914], [8.491399, 4.752942, 9.131933], [5.579653, 0.784153, 9.155012], [5.057488, 4.279614, 9.042732], [2.09253, 0.221318, 9.190943], [5.871867, -0.876471, 7.422748], [7.600273, -2.586025, 7.306168], [4.775215, 6.147702, 7.42455], [6.779534, 4.676372, 7.22484], [3.916084, 0.531875, 7.286006], [5.709942, 6.00189, 5.287012], [1.966798, 0.540439, 5.847462], [5.50955, -1.21387, 5.194792], [8.372016, 3.937174, 5.243372], [5.991942, 1.168421, 5.417336]]}}, {"cell": "Σ5(100) twist boundary with one Sr", "site": "in place of one Co, with the grains slid, 4 neighbours at 2.76–2.83 Å and the next at 2.94", "energy_from_the_grain_eV": -2.431, "dft_version": "0.2.0", "k_mesh": [4, 4, 2], "energy_eV": -511566.78734320065, "stress_GPa": [[-1.6907, -0.2844, 0.986], [-0.2844, -2.599, 0.5571], [0.986, 0.5571, -2.8902]], "total_site_moment_bohr_magnetons": 192.02, "start_made_by": "relaxation in the learned potential PET-OMat", "start_angstrom": {"symbols": ["Co", "Co", "Co", "Co", "Co", "Co", "Co", "Co", "Co", "Co", "Co", "Co", "Co", "Co", "Co", "Co", "Co", "Co", "Co", "Co", "Co", "Co", "Co", "Co", "Co", "Co", "Co", "Co", "Co", "Co", "Co", "Co", "Co", "Co", "Co", "Co", "Co", "Co", "Co", "Co", "Co", "Co", "Co", "Sr", "Co", "Co", "Co", "Co", "Co", "Co", "Co", "Co", "Co", "Co", "Co", "Co", "Co", "Co", "Co", "Co", "Co", "Co", "Co", "Co", "Co", "Co", "Co", "Co", "Co", "Co", "Co", "Co", "Co", "Co", "Co", "Co", "Co", "Co", "Co", "Co", "Co", "Co", "Co", "Co", "Co", "Co", "Co", "Co", "Co", "Co", "Co", "Co", "Co", "Co", "Co", "Co", "Co", "Co", "Co", "Co"], "cell": [[7.453895, -2.484632, 0.0], [2.484632, 7.453895, 0.0], [0.041411, -0.082821, 18.012229]], "positions": [[7.493502, 2.77166, 14.590944], [2.416855, 2.748898, 14.596548], [2.388487, 5.164547, 14.642329], [4.969629, 2.663135, 14.472615], [7.337144, 0.330453, 14.477739], [8.672467, 4.002797, 16.328493], [3.712268, 3.971139, 16.259494], [6.175731, 1.499201, 16.277911], [1.181206, 1.505899, 16.233696], [1.175377, 3.959835, 16.325519], [2.418498, 7.820307, 0.015008], [7.37025, 0.334686, 0.02398], [7.375083, 2.826554, -0.000389], [2.405391, 2.814605, 0.008668], [2.424917, 5.2873, -0.001668], [1.166966, 1.618233, 1.797743], [1.161227, 4.062734, 1.746338], [8.642671, 4.064167, 1.708007], [3.67154, 4.043135, 1.751078], [6.175303, 1.567324, 1.785044], [2.41109, 2.838057, 3.472158], [2.452733, 5.294633, 3.433119], [2.488707, 7.714543, 3.435145], [7.36972, 0.464708, 3.696953], [7.470442, 2.87425, 3.474914], [2.878784, 5.477676, 12.500372], [7.236298, -1.040735, 12.533929], [6.697855, 2.435622, 12.513914], [8.763271, 1.021115, 12.648714], [3.331102, 1.848889, 12.648884], [7.04597, 0.695539, 10.797032], [1.55471, 1.700218, 10.860634], [8.508642, 2.68318, 10.851303], [3.033661, 3.662157, 10.897728], [7.501627, -2.766731, 10.81007], [8.768336, 0.929032, 9.131702], [3.245897, 1.98939, 9.042444], [2.824939, 5.408596, 9.168048], [7.229894, -1.095374, 9.063514], [6.713227, 2.519526, 9.193354], [3.005164, 3.862548, 7.362382], [4.87098, 2.407256, 7.264349], [6.862167, 0.81557, 7.640072], [1.227587, 1.632144, 6.340947], [8.433953, 2.59587, 7.458296], [6.100321, -1.261417, 4.930794], [6.814009, 2.303577, 5.672158], [8.996855, 1.696363, 5.237256], [3.675705, 1.712774, 5.153838], [3.592191, 6.408952, 5.215372], [2.521643, 0.285365, 14.607713], [7.384141, 5.226764, 14.60194], [4.870528, 0.185978, 14.629053], [2.480836, 7.64126, 14.479613], [4.857793, 5.304466, 14.490521], [3.708443, 1.516694, 16.314934], [6.19319, -0.992352, 16.256788], [3.68797, 6.47642, 16.290623], [6.154879, 3.982414, 16.238965], [6.150689, 6.452349, 16.34118], [4.901883, 2.813296, 0.011004], [4.886671, 5.30035, 0.004609], [2.409743, 0.382222, 0.001975], [7.384524, 5.313284, 0.01916], [4.924461, 0.337901, 0.012979], [6.13075, 4.044303, 1.709749], [6.133345, 6.593374, 1.721562], [3.679151, 1.592035, 1.761993], [6.173554, -0.8799, 1.793431], [3.677688, 6.558479, 1.676897], [7.29532, 5.279751, 3.356764], [4.877225, 0.322323, 3.489891], [5.02814, 2.817832, 3.548164], [4.882052, 5.37931, 3.399094], [2.417515, 0.366149, 3.52867], [5.355376, 0.515802, 12.483325], [4.749198, 3.931421, 12.550799], [1.72599, -0.035689, 12.533984], [3.801715, -1.429562, 12.66651], [8.31688, 4.341541, 12.65119], [4.574966, 5.706318, 10.813148], [6.520583, 4.226705, 10.922573], [3.510608, 0.21352, 10.841286], [5.523546, -1.299073, 10.865206], [4.960423, 2.209386, 10.80214], [3.809772, -1.543219, 9.083051], [8.244843, 4.409985, 9.144846], [5.221422, 0.453027, 9.152234], [4.76912, 3.979388, 9.109903], [1.807093, -0.039388, 9.047622], [5.554239, -1.382436, 7.270027], [7.439832, -3.067928, 7.378503], [4.656269, 5.673684, 7.238401], [6.589987, 4.140385, 7.422843], [3.640117, 0.21898, 7.417674], [3.865493, 4.0419, 5.225251], [3.512928, -0.754698, 5.279381], [3.664511, -3.060421, 5.181889], [8.597628, 3.989939, 5.406413], [5.469154, 0.601655, 5.817157]]}, "relaxed_by_dft_angstrom": {"symbols": ["Co", "Co", "Co", "Co", "Co", "Co", "Co", "Co", "Co", "Co", "Co", "Co", "Co", "Co", "Co", "Co", "Co", "Co", "Co", "Co", "Co", "Co", "Co", "Co", "Co", "Co", "Co", "Co", "Co", "Co", "Co", "Co", "Co", "Co", "Co", "Co", "Co", "Co", "Co", "Co", "Co", "Co", "Co", "Sr", "Co", "Co", "Co", "Co", "Co", "Co", "Co", "Co", "Co", "Co", "Co", "Co", "Co", "Co", "Co", "Co", "Co", "Co", "Co", "Co", "Co", "Co", "Co", "Co", "Co", "Co", "Co", "Co", "Co", "Co", "Co", "Co", "Co", "Co", "Co", "Co", "Co", "Co", "Co", "Co", "Co", "Co", "Co", "Co", "Co", "Co", "Co", "Co", "Co", "Co", "Co", "Co", "Co", "Co", "Co", "Co"], "cell": [[7.453895, -2.484632, 0.0], [2.484632, 7.453895, 0.0], [0.041411, -0.082821, 18.012229]], "positions": [[7.494464, 2.771484, 14.586146], [2.436098, 2.748707, 14.598537], [2.391321, 5.161371, 14.643936], [4.968844, 2.631616, 14.472368], [7.347609, 0.312072, 14.486059], [8.679388, 3.989529, 16.334138], [3.716525, 3.958474, 16.259839], [6.182656, 1.489453, 16.27936], [1.18979, 1.497086, 16.225076], [1.187156, 3.952715, 16.330561], [2.429216, 7.810216, 0.004741], [7.384114, 0.325283, 0.012507], [7.380618, 2.815198, -0.004175], [2.417302, 2.813231, 0.002453], [2.427267, 5.282001, -0.003325], [1.170174, 1.608835, 1.806208], [1.175478, 4.050779, 1.750993], [8.653209, 4.059981, 1.700785], [3.684966, 4.041481, 1.746307], [6.180846, 1.566733, 1.782334], [2.451045, 2.834781, 3.465939], [2.46143, 5.307639, 3.40774], [2.472744, 7.711697, 3.425017], [7.343476, 0.429957, 3.674554], [7.473526, 2.866071, 3.460113], [2.862017, 5.481778, 12.505069], [7.235401, -1.014569, 12.522798], [6.685159, 2.430068, 12.514895], [8.74159, 1.049611, 12.643118], [3.319246, 1.877751, 12.63335], [7.024653, 0.711707, 10.782614], [1.537982, 1.71895, 10.856943], [8.500058, 2.699588, 10.8481], [3.021401, 3.682534, 10.89273], [7.494407, -2.753902, 10.79209], [8.764416, 0.959265, 9.140778], [3.231567, 1.999746, 9.067601], [2.809401, 5.423203, 9.170109], [7.216103, -1.08133, 9.08135], [6.692886, 2.522512, 9.207351], [3.017509, 3.898224, 7.348036], [4.867335, 2.387702, 7.293308], [6.833956, 0.830686, 7.687411], [1.220441, 1.648692, 6.329918], [8.423678, 2.576856, 7.426843], [6.064785, -1.311857, 4.963558], [6.811236, 2.277681, 5.67099], [9.02462, 1.70762, 5.222404], [3.727371, 1.726309, 5.171938], [3.570285, 6.37272, 5.239194], [2.52419, 0.282969, 14.597609], [7.405119, 5.224954, 14.613445], [4.872706, 0.178352, 14.624707], [2.479295, 7.61067, 14.477515], [4.869954, 5.27952, 14.509169], [3.713967, 1.503345, 16.317734], [6.20123, -1.002315, 16.257134], [3.695248, 6.469941, 16.289515], [6.162248, 3.969144, 16.234684], [6.160779, 6.446063, 16.345101], [4.913675, 2.802311, 0.001988], [4.896046, 5.292768, -0.006846], [2.40465, 0.375251, -0.001839], [7.393103, 5.312461, 0.010864], [4.922188, 0.334555, 0.005012], [6.141799, 4.040872, 1.703454], [6.132746, 6.592653, 1.713833], [3.681291, 1.587741, 1.76157], [6.175073, -0.881365, 1.782182], [3.683607, 6.556748, 1.688055], [7.329638, 5.28782, 3.315612], [4.868894, 0.32308, 3.478455], [5.041032, 2.829043, 3.514486], [4.894209, 5.354159, 3.395276], [2.3974, 0.3612, 3.513643], [5.336971, 0.521033, 12.48291], [4.750817, 3.961141, 12.549637], [1.703766, -0.03063, 12.533487], [3.775353, -1.399002, 12.673117], [8.308116, 4.359876, 12.642457], [4.555164, 5.717831, 10.808871], [6.502203, 4.242199, 10.935776], [3.48923, 0.225815, 10.8405], [5.503836, -1.294695, 10.872264], [4.9493, 2.227668, 10.796403], [3.792963, -1.5397, 9.111714], [8.235185, 4.413637, 9.158551], [5.194543, 0.452608, 9.190315], [4.754406, 3.986938, 9.126807], [1.796274, -0.035405, 9.042161], [5.50413, -1.378336, 7.291122], [7.410177, -3.064146, 7.372477], [4.674389, 5.688018, 7.228137], [6.582167, 4.119102, 7.421665], [3.664367, 0.245643, 7.422083], [3.92466, 4.048215, 5.242049], [3.507708, -0.734129, 5.298371], [3.735246, -3.021595, 5.193361], [8.620153, 3.970357, 5.409615], [5.506202, 0.553508, 5.834202]]}}, {"cell": "Σ5(100) twist boundary with one Sr", "site": "in place of one Co, with the grains slid, 18 neighbours at 2.75–3.70 Å and the next at 4.33", "energy_from_the_grain_eV": -2.257, "dft_version": "0.2.0", "k_mesh": [4, 4, 2], "energy_eV": -511566.5931775708, "stress_GPa": [[-0.7014, -0.0033, 0.0569], [-0.0033, -0.6824, -0.0732], [0.0569, -0.0732, -3.0914]], "total_site_moment_bohr_magnetons": 192.5, "start_made_by": "relaxation in the learned potential PET-OMat", "start_angstrom": {"symbols": ["Co", "Co", "Co", "Co", "Co", "Co", "Co", "Co", "Co", "Co", "Co", "Co", "Co", "Co", "Co", "Co", "Co", "Co", "Co", "Co", "Co", "Co", "Co", "Co", "Co", "Co", "Co", "Co", "Co", "Co", "Co", "Co", "Co", "Co", "Co", "Co", "Co", "Co", "Co", "Co", "Co", "Co", "Co", "Co", "Co", "Co", "Sr", "Co", "Co", "Co", "Co", "Co", "Co", "Co", "Co", "Co", "Co", "Co", "Co", "Co", "Co", "Co", "Co", "Co", "Co", "Co", "Co", "Co", "Co", "Co", "Co", "Co", "Co", "Co", "Co", "Co", "Co", "Co", "Co", "Co", "Co", "Co", "Co", "Co", "Co", "Co", "Co", "Co", "Co", "Co", "Co", "Co", "Co", "Co", "Co", "Co", "Co", "Co", "Co", "Co"], "cell": [[7.453895, -2.484632, 0.0], [2.484632, 7.453895, 0.0], [0.041411, -0.082821, 18.012229]], "positions": [[7.69929, 1.927914, 14.564401], [2.772348, 1.849656, 14.549687], [2.77306, 4.398695, 14.401809], [5.282889, 1.997483, 14.579579], [7.805804, -0.539037, 14.567493], [8.999446, 3.144136, 16.243577], [4.018244, 3.188159, 16.236004], [6.489479, 0.675948, 16.246144], [1.54704, 0.690022, 16.332316], [1.560537, 3.182123, 16.232123], [2.728733, 6.97319, -0.039665], [7.701353, -0.460064, -0.036419], [7.719554, 2.007246, -0.004863], [2.755343, 2.005662, -0.034861], [2.750684, 4.486463, -0.02698], [1.500755, 0.764407, 1.654098], [1.513351, 3.222895, 1.710719], [8.98914, 3.226458, 1.721328], [3.954425, 3.270208, 1.725901], [6.449907, 0.731179, 1.723494], [2.670221, 1.977397, 3.468281], [2.747325, 4.466556, 3.536571], [2.795814, 6.997488, 3.466686], [7.729393, -0.50511, 3.471865], [7.77575, 1.921434, 3.343325], [2.444065, 6.180315, 12.519236], [6.88723, -0.198982, 12.535462], [6.448889, 3.23728, 12.663168], [8.506543, 1.716572, 12.490073], [3.032506, 2.773418, 12.512557], [6.695191, 1.520963, 10.82597], [1.247886, 2.462125, 10.857601], [8.173367, 3.479195, 10.819955], [2.739406, 4.483261, 10.757697], [7.229759, -1.966944, 10.863998], [8.461842, 1.729485, 9.08927], [2.970871, 2.703409, 9.091533], [2.497269, 6.256385, 9.092601], [6.981806, -0.24517, 9.08998], [6.458717, 3.248394, 9.043681], [2.728358, 4.484593, 7.375054], [4.641682, 2.966956, 7.455285], [6.736403, 1.425859, 7.453446], [1.312378, 2.467073, 7.288728], [8.274055, 3.51807, 7.45282], [6.914712, 0.020369, 5.546937], [6.442221, 3.255074, 5.365198], [8.765298, 1.48383, 5.428848], [3.270372, 2.744528, 5.550088], [2.221202, 6.216909, 5.53935], [2.735743, -0.557041, 14.571351], [7.741511, 4.327887, 14.542169], [5.257935, -0.57142, 14.401633], [2.797543, 6.960747, 14.5873], [5.328273, 4.429349, 14.559116], [4.043068, 0.663385, 16.240356], [6.490476, -1.784697, 16.233214], [4.009027, 5.632177, 16.24253], [6.515591, 3.174292, 16.345402], [6.533523, 5.654371, 16.234527], [5.221859, 2.005997, -0.00611], [5.218614, 4.500509, -0.003503], [2.752844, -0.48697, -0.038118], [7.715221, 4.488189, -0.002245], [5.234831, -0.483287, -0.026851], [6.469038, 3.250261, 1.759427], [6.492225, 5.763827, 1.724026], [3.96221, 0.749788, 1.709851], [6.495816, -1.710458, 1.713119], [3.974573, 5.757652, 1.712508], [7.785441, 4.518417, 3.347958], [5.233468, -0.508369, 3.535482], [5.133924, 1.960987, 3.340473], [5.182276, 4.609775, 3.350478], [2.744884, -0.418028, 3.469926], [4.938631, 1.212577, 12.511602], [4.404981, 4.759611, 12.528052], [1.479903, 0.752731, 12.686299], [3.539765, -0.77883, 12.49713], [7.989495, 5.254518, 12.505407], [4.20843, 6.495044, 10.856479], [6.214471, 4.95165, 10.826062], [3.19921, 0.992262, 10.850386], [5.223749, -0.486399, 10.757504], [4.740852, 3.000293, 10.832634], [3.443349, -0.729197, 9.093872], [7.967014, 5.237123, 9.084851], [4.956093, 1.237904, 9.086998], [4.446703, 4.752399, 9.082643], [1.488868, 0.763276, 9.074356], [5.215079, -0.482325, 7.376681], [7.230662, -1.903734, 7.28401], [4.146046, 6.501279, 7.285833], [6.182851, 5.057265, 7.453758], [3.200638, 0.931575, 7.287958], [4.132622, 4.975466, 5.434002], [1.478605, 0.779182, 5.388532], [3.489985, -1.011852, 5.552124], [8.212805, 5.527155, 5.435596], [4.721471, 0.945906, 5.422727]]}, "relaxed_by_dft_angstrom": {"symbols": ["Co", "Co", "Co", "Co", "Co", "Co", "Co", "Co", "Co", "Co", "Co", "Co", "Co", "Co", "Co", "Co", "Co", "Co", "Co", "Co", "Co", "Co", "Co", "Co", "Co", "Co", "Co", "Co", "Co", "Co", "Co", "Co", "Co", "Co", "Co", "Co", "Co", "Co", "Co", "Co", "Co", "Co", "Co", "Co", "Co", "Co", "Sr", "Co", "Co", "Co", "Co", "Co", "Co", "Co", "Co", "Co", "Co", "Co", "Co", "Co", "Co", "Co", "Co", "Co", "Co", "Co", "Co", "Co", "Co", "Co", "Co", "Co", "Co", "Co", "Co", "Co", "Co", "Co", "Co", "Co", "Co", "Co", "Co", "Co", "Co", "Co", "Co", "Co", "Co", "Co", "Co", "Co", "Co", "Co", "Co", "Co", "Co", "Co", "Co", "Co"], "cell": [[7.453895, -2.484632, 0.0], [2.484632, 7.453895, 0.0], [0.041411, -0.082821, 18.012229]], "positions": [[7.660423, 1.925973, 14.565839], [2.798434, 1.845247, 14.553756], [2.766031, 4.426004, 14.398384], [5.274641, 2.011386, 14.577137], [7.825097, -0.549792, 14.569951], [8.994793, 3.150052, 16.239984], [4.017288, 3.193819, 16.229347], [6.485365, 0.682079, 16.241928], [1.543193, 0.692863, 16.321528], [1.557772, 3.186861, 16.228376], [2.724986, 6.980488, -0.046533], [7.70715, -0.457371, -0.04504], [7.704756, 2.001143, -0.007494], [2.758536, 2.017282, -0.043519], [2.739572, 4.495557, -0.032389], [1.499192, 0.769071, 1.650473], [1.503073, 3.223058, 1.690653], [8.990762, 3.228368, 1.705228], [3.946204, 3.280678, 1.711618], [6.441169, 0.731602, 1.708898], [2.677393, 2.005046, 3.460651], [2.740978, 4.494672, 3.508371], [2.801572, 6.987157, 3.461612], [7.718494, -0.530456, 3.461136], [7.752063, 1.898231, 3.335481], [2.416019, 6.147627, 12.520661], [6.897761, -0.176566, 12.52944], [6.470127, 3.214985, 12.677489], [8.519251, 1.693471, 12.498902], [3.034306, 2.800818, 12.509497], [6.697068, 1.516196, 10.827266], [1.253548, 2.458951, 10.856369], [8.176212, 3.47126, 10.821609], [2.739993, 4.479309, 10.755227], [7.233248, -1.971396, 10.862784], [8.464983, 1.719554, 9.105097], [2.978865, 2.706722, 9.113077], [2.48802, 6.252057, 9.111366], [6.993206, -0.247845, 9.111255], [6.460375, 3.234219, 9.070228], [2.730127, 4.47862, 7.388116], [4.654322, 2.961092, 7.460024], [6.737611, 1.427368, 7.458058], [1.310209, 2.469287, 7.307919], [8.267875, 3.513838, 7.45654], [6.962765, 0.054176, 5.571029], [6.46261, 3.231405, 5.366269], [8.811892, 1.490384, 5.414179], [3.287644, 2.729072, 5.571139], [2.181147, 6.22453, 5.560464], [2.692259, -0.56445, 14.568915], [7.762016, 4.327845, 14.550277], [5.249987, -0.543493, 14.398133], [2.783893, 6.978345, 14.581861], [5.343396, 4.41354, 14.56535], [4.038216, 0.668991, 16.238774], [6.489501, -1.77865, 16.228964], [4.004448, 5.638325, 16.240879], [6.51145, 3.177353, 16.338057], [6.53027, 5.659432, 16.228342], [5.21541, 2.018218, -0.008211], [5.229999, 4.505411, -0.007411], [2.743818, -0.490915, -0.045344], [7.720573, 4.493846, -0.006502], [5.224075, -0.47424, -0.032262], [6.465355, 3.253456, 1.760544], [6.494883, 5.775038, 1.709573], [3.95333, 0.762644, 1.689857], [6.499831, -1.711312, 1.695156], [3.977828, 5.76968, 1.693147], [7.826504, 4.52789, 3.341425], [5.229547, -0.480072, 3.510215], [5.103806, 1.965355, 3.342241], [5.189454, 4.61663, 3.345048], [2.738026, -0.40943, 3.461059], [4.904536, 1.178521, 12.515817], [4.413216, 4.787921, 12.52536], [1.500122, 0.731021, 12.690033], [3.550312, -0.795921, 12.50296], [7.99842, 5.285059, 12.505794], [4.210991, 6.489008, 10.852264], [6.221652, 4.946996, 10.832296], [3.202547, 0.985166, 10.845319], [5.224594, -0.490303, 10.755297], [4.745206, 2.99683, 10.837677], [3.446284, -0.738853, 9.113062], [7.975988, 5.239752, 9.103958], [4.944662, 1.233443, 9.103289], [4.458513, 4.750521, 9.101048], [1.490115, 0.748991, 9.066711], [5.21672, -0.489973, 7.390861], [7.227538, -1.914876, 7.303789], [4.155944, 6.489063, 7.30395], [6.185685, 5.041772, 7.456611], [3.208001, 0.931282, 7.307394], [4.111762, 4.965822, 5.427753], [1.490651, 0.761211, 5.366851], [3.465551, -1.042195, 5.565563], [8.18741, 5.582525, 5.427862], [4.721693, 0.885326, 5.421678]]}}], "run_times": ["r²SCAN equation of state in the DFT code (1 atoms): 20 s on 16 vCPUs (Intel Xeon).", "vibrations with the learned potential PET-OMat (108 atoms): 93 s on 16 vCPUs (AMD EPYC).", "search for sites, and vibrations, with the learned potential PET-OMat, 4 runs (88 to 108 atoms): 114 to 280 s each on 16 vCPUs (AMD EPYC, Intel Xeon).", "r²SCAN relaxation, 2 runs (108 atoms): 507 to 1,482 s each on 16 vCPUs (AMD EPYC).", "search for the boundary's structure with the learned potential PET-OMat, 3 runs (88 to 100 atoms): 51 to 63 s each on 16 vCPUs (AMD EPYC).", "r²SCAN relaxation, 13 runs (88 to 100 atoms): 666 to 7,193 s each on 60 vCPUs (AMD EPYC, Intel Xeon)."]}